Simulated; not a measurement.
{"material": "Mg in Ru at 550 K", "family": "solutes at the grain boundaries of liners, plugs and other chip metals", "design": {"metal": "Ru", "solute": "Mg", "kelvin": 550}, "subject": "A solute's segregation to high-angle grain boundaries of a metal", "method": "The DFT code: r²SCAN with PAW at 420 eV and Gaussian smearing of 0.2 eV, extrapolated to none, with spin where the host is Co, and a starting spin on solutes that may keep one. One solute lies in a crystal of 96 to 128 atoms, or at one of three high-angle boundaries in a periodic bicrystal of 80 to 112. The learned potential PET-OMat (or PET-MAD, for Ti, and for O and F in Co, Mo and W) picks up to four sites at each, and DFT relaxes them. The boundaries' widths, the harmonic vibrations and the thermal expansion come from such a potential. White and Coghlan's isotherm combines the sites. Each energy is corrected, from DFT's stress, for the strain that the cell would release if the grain could swell or the boundary widen. The boundary's stiffness is the potential's.", "check_against_measurements": {"summary": "No usable free energy of one solute was found measured in any of these metals, so the checks are on others. On fourteen pairs in Cu, Ni, Al, Pt and Nb, the change between two solutes was 0.28 eV off, against 0.46 for predicting no change, and on ten in Fe it was 0.55 against 0.35, mostly since P and S were 1.1 and 0.7 eV too strong, with nearly every large change in the right direction. The measured values were about 0.6 of ours, so the error grows with the strength. Four pairs in hcp metals were checked, which is too few for a verdict. Ca and Y in Mg (−0.37 and −0.25 eV) were near the −0.32 and −0.27 that we derived from single boundaries' profiles (Mouhib 2024, whose own value from the peak is about −0.16, and Robson 2016). Co and Cr in Zr were too strong by 1.2 and 0.5 eV, against tracer diffusion's −0.07 and 0 (Corvalán Moya 2007), and the cause is unchecked. In an as-grown Ru film, which needn't be at equilibrium, one impurity that segregates in our calculation wasn't enriched at the boundaries (Wang and co-workers). Nothing checks the deepest site or the added volume, and the clean boundaries' energies, which the reports print, failed a check against hot metals, by threefold in W and Mo.", "properties": {"free energy of segregation to the boundaries": {"bar": "unchecked", "least_change_taken_as_resolved": "0.7 eV"}}, "failed": {"a clean boundary's energy": "an error in a change of 0.60 in the logarithm, against a bar of 0.30 and 0.50 for predicting no change"}}, "limits": "Three ordered boundaries stand for a polycrystal's. The sites fill independently, so solutes neither attract nor repel one another, beyond their own images 5 to 10 Å away. Whether the solute would dissolve or precipitate isn't tested. A site is set aside if the boundary rebuilds around it and stays so without the solute. In the small cell one grain can slide about 1 Å towards a solute. Such sites are kept, and their number is rough. A solute with no preference comes out near −0.05 eV, since the sites that are counted can make several monolayers. The boundaries in Ti, hcp Co and Au include twins or other boundaries of low energy, since some that are more general rebuild in the potential. r²SCAN in the DFT code gives hcp Co a fault of −75 mJ/m², against a measured 27 (Korner 1983), and magnetises Pd, which is held nonmagnetic here. The causes are unchecked. A solute with spin starts from one state in each cell, and no lower one is sought. In test cells of non-magnetic metals, of which only Cu's had a grain boundary, other starts lowered none by more than 0.13 eV, except Co in Au (0.7 eV). At the twist boundaries of Ti and hcp Co, the k-mesh lacks some of the cell's symmetry along its long axis, which the DFT code may warn of. The effect wasn't measured.", "values": [{"property": "volume that one dissolved atom adds", "value": 2.43, "unit": "Å³"}, {"property": "free energy of segregation to the boundaries", "value": -0.638, "unit": "eV"}, {"property": "segregation energy at the deepest site that was calculated", "value": -0.757, "unit": "eV"}], "free_energy_of_segregation_eV_by_kelvin": {"400": -0.669, "500": -0.648, "600": -0.628, "700": -0.608, "800": -0.591, "900": -0.576}, "report": "Ru is hcp here, with a = 2.704 Å, c = 4.262 Å and a bulk modulus of 339 GPa.\nIn the grain, Mg (in place of one Ru, 12 neighbours at 2.69–2.74 Å and the next at 3.77) changes the volume by +2.43 Å³, or +18% of one Ru atom's. The learned potential PET-OMat relaxed that cell, and r²SCAN relaxed it further.\nThe energy to move one Mg from the grain to each site, without vibrations, so that a negative one attracts it. The learned potential PET-OMat picked and first relaxed these sites, and r²SCAN in the DFT code relaxed them further wherever its forces asked for that. A site's number names a place in that clean boundary, and is the same for every solute in this metal. Its count can take in other sites that are nearly alike.\n  Σ7(21-30) tilt, clean 1.90 J/m² at 0 K:\n    -0.75 eV, counted as 6.6 sites/nm² (in place of one Ru, 0.2 Å from site 2, 10 neighbours at 2.60–2.88 Å and the next at 3.44)\n    -0.26 eV, counted as 6.6 sites/nm² (in place of one Ru, 0.1 Å from site 6, 12 neighbours at 2.60–3.01 Å and the next at 3.69)\n    +0.01 eV, counted as 6.6 sites/nm² (in place of one Ru, 0.1 Å from site 3, 9 neighbours at 2.45–2.78 Å and the next at 3.14)\n  (11-22) twin, clean 0.77 J/m² at 0 K:\n    -0.39 eV, counted as 8.5 sites/nm² (in place of one Ru, 0.1 Å from site 3, with like sites only 2.65 Å apart, 12 neighbours at 2.65–2.79 Å and the next at 3.73)\n    -0.19 eV, counted as 16.9 sites/nm² (in place of one Ru, 0.0 Å from site 1, with like sites only 2.50 Å apart, 11 neighbours at 2.56–2.78 Å and the next at 3.61)\n    -0.14 eV, counted as 16.9 sites/nm² (in place of one Ru, 0.0 Å from site 2, with like sites only 2.65 Å apart, 12 neighbours at 2.67–2.76 Å and the next at 3.72)\n  Σ7(0001) twist, clean 1.19 J/m² at 0 K:\n    -0.76 eV, counted as 20.3 sites/nm² (in place of one Ru, 0.2 Å from site 8, 12 neighbours at 2.51–3.07 Å and the next at 3.53)\n    -0.22 eV, counted as 1.1 sites/nm² (in place of one Ru, with the grains slid, 12 neighbours at 2.68–2.73 Å and the next at 3.76)\nTo the three boundaries together, at 550 K and a quarter of a monolayer, the free energy of segregation is -0.64 eV. It would be -0.71 without the vibrations and thermal expansion, which are the learned potential's, on the structures that it relaxed.", "cells": [{"cell": "clean grain", "k_mesh": [5, 5, 5], "energy_eV": -565507.420461315, "stress_GPa": [[-0.1759, 0.0, -0.0], [0.0, -0.1759, -0.0], [-0.0, -0.0, -0.1115]], "total_site_moment_bohr_magnetons": 0.0, "start_made_by": "the ideal lattice", "start_angstrom": {"symbols": ["Ru", "Ru", "Ru", "Ru", "Ru", "Ru", "Ru", "Ru", "Ru", "Ru", "Ru", "Ru", "Ru", "Ru", "Ru", "Ru", "Ru", "Ru", "Ru", "Ru", "Ru", "Ru", "Ru", "Ru", "Ru", "Ru", "Ru", "Ru", "Ru", "Ru", "Ru", "Ru", "Ru", "Ru", "Ru", "Ru", "Ru", "Ru", "Ru", "Ru", "Ru", "Ru", "Ru", "Ru", "Ru", "Ru", "Ru", "Ru", "Ru", "Ru", "Ru", "Ru", "Ru", "Ru", "Ru", "Ru", "Ru", "Ru", "Ru", "Ru", "Ru", "Ru", "Ru", "Ru", "Ru", "Ru", "Ru", "Ru", "Ru", "Ru", "Ru", "Ru", "Ru", "Ru", "Ru", "Ru", "Ru", "Ru", "Ru", "Ru", "Ru", "Ru", "Ru", "Ru", "Ru", "Ru", "Ru", "Ru", "Ru", "Ru", "Ru", "Ru", "Ru", "Ru", "Ru", "Ru"], "cell": [[10.8148, 0.0, 0.0], [-5.4074, 9.365892, 0.0], [0.0, 0.0, 12.7848]], "positions": [[0.0, 0.0, 0.0], [0.0, 1.560982, 2.1308], [0.0, 0.0, 4.2616], [0.0, 1.560982, 6.3924], [0.0, 0.0, 8.5232], [0.0, 1.560982, 10.654], [-1.35185, 2.341473, 0.0], [-1.35185, 3.902455, 2.1308], [-1.35185, 2.341473, 4.2616], [-1.35185, 3.902455, 6.3924], [-1.35185, 2.341473, 8.5232], [-1.35185, 3.902455, 10.654], [-2.7037, 4.682946, 0.0], [-2.7037, 6.243928, 2.1308], [-2.7037, 4.682946, 4.2616], [-2.7037, 6.243928, 6.3924], [-2.7037, 4.682946, 8.5232], [-2.7037, 6.243928, 10.654], [-4.05555, 7.024419, 0.0], [-4.05555, 8.585401, 2.1308], [-4.05555, 7.024419, 4.2616], [-4.05555, 8.585401, 6.3924], [-4.05555, 7.024419, 8.5232], [-4.05555, 8.585401, 10.654], [2.7037, 0.0, 0.0], [2.7037, 1.560982, 2.1308], [2.7037, 0.0, 4.2616], [2.7037, 1.560982, 6.3924], [2.7037, 0.0, 8.5232], [2.7037, 1.560982, 10.654], [1.35185, 2.341473, 0.0], [1.35185, 3.902455, 2.1308], [1.35185, 2.341473, 4.2616], [1.35185, 3.902455, 6.3924], [1.35185, 2.341473, 8.5232], [1.35185, 3.902455, 10.654], [0.0, 4.682946, 0.0], [0.0, 6.243928, 2.1308], [0.0, 4.682946, 4.2616], [0.0, 6.243928, 6.3924], [0.0, 4.682946, 8.5232], [0.0, 6.243928, 10.654], [-1.35185, 7.024419, 0.0], [-1.35185, 8.585401, 2.1308], [-1.35185, 7.024419, 4.2616], [-1.35185, 8.585401, 6.3924], [-1.35185, 7.024419, 8.5232], [-1.35185, 8.585401, 10.654], [5.4074, 0.0, 0.0], [5.4074, 1.560982, 2.1308], [5.4074, 0.0, 4.2616], [5.4074, 1.560982, 6.3924], [5.4074, 0.0, 8.5232], [5.4074, 1.560982, 10.654], [4.05555, 2.341473, 0.0], [4.05555, 3.902455, 2.1308], [4.05555, 2.341473, 4.2616], [4.05555, 3.902455, 6.3924], [4.05555, 2.341473, 8.5232], [4.05555, 3.902455, 10.654], [2.7037, 4.682946, 0.0], [2.7037, 6.243928, 2.1308], [2.7037, 4.682946, 4.2616], [2.7037, 6.243928, 6.3924], [2.7037, 4.682946, 8.5232], [2.7037, 6.243928, 10.654], [1.35185, 7.024419, 0.0], [1.35185, 8.585401, 2.1308], [1.35185, 7.024419, 4.2616], [1.35185, 8.585401, 6.3924], [1.35185, 7.024419, 8.5232], [1.35185, 8.585401, 10.654], [8.1111, 0.0, 0.0], [8.1111, 1.560982, 2.1308], [8.1111, 0.0, 4.2616], [8.1111, 1.560982, 6.3924], [8.1111, 0.0, 8.5232], [8.1111, 1.560982, 10.654], [6.75925, 2.341473, 0.0], [6.75925, 3.902455, 2.1308], [6.75925, 2.341473, 4.2616], [6.75925, 3.902455, 6.3924], [6.75925, 2.341473, 8.5232], [6.75925, 3.902455, 10.654], [5.4074, 4.682946, 0.0], [5.4074, 6.243928, 2.1308], [5.4074, 4.682946, 4.2616], [5.4074, 6.243928, 6.3924], [5.4074, 4.682946, 8.5232], [5.4074, 6.243928, 10.654], [4.05555, 7.024419, 0.0], [4.05555, 8.585401, 2.1308], [4.05555, 7.024419, 4.2616], [4.05555, 8.585401, 6.3924], [4.05555, 7.024419, 8.5232], [4.05555, 8.585401, 10.654]]}, "relaxed_by_dft_angstrom": {"symbols": ["Ru", "Ru", "Ru", "Ru", "Ru", "Ru", "Ru", "Ru", "Ru", "Ru", "Ru", "Ru", "Ru", "Ru", "Ru", "Ru", "Ru", "Ru", "Ru", "Ru", "Ru", "Ru", "Ru", "Ru", "Ru", "Ru", "Ru", "Ru", "Ru", "Ru", "Ru", "Ru", "Ru", "Ru", "Ru", "Ru", "Ru", "Ru", "Ru", "Ru", "Ru", "Ru", "Ru", "Ru", "Ru", "Ru", "Ru", "Ru", "Ru", "Ru", "Ru", "Ru", "Ru", "Ru", "Ru", "Ru", "Ru", "Ru", "Ru", "Ru", "Ru", "Ru", "Ru", "Ru", "Ru", "Ru", "Ru", "Ru", "Ru", "Ru", "Ru", "Ru", "Ru", "Ru", "Ru", "Ru", "Ru", "Ru", "Ru", "Ru", "Ru", "Ru", "Ru", "Ru", "Ru", "Ru", "Ru", "Ru", "Ru", "Ru", "Ru", "Ru", "Ru", "Ru", "Ru", "Ru"], "cell": [[10.8148, 0.0, 0.0], [-5.4074, 9.365892, 0.0], [0.0, 0.0, 12.7848]], "positions": [[-0.0, -0.0, -0.0], [0.0, 1.560982, 2.1308], [-0.0, -0.0, 4.2616], [0.0, 1.560982, 6.3924], [-0.0, -0.0, 8.5232], [0.0, 1.560982, 10.654], [-1.35185, 2.341473, -0.0], [-1.35185, 3.902455, 2.1308], [-1.35185, 2.341473, 4.2616], [-1.35185, 3.902455, 6.3924], [-1.35185, 2.341473, 8.5232], [-1.35185, 3.902455, 10.654], [-2.7037, 4.682946, -0.0], [-2.7037, 6.243928, 2.1308], [-2.7037, 4.682946, 4.2616], [-2.7037, 6.243928, 6.3924], [-2.7037, 4.682946, 8.5232], [-2.7037, 6.243928, 10.654], [-4.05555, 7.024419, -0.0], [-4.05555, 8.585401, 2.1308], [-4.05555, 7.024419, 4.2616], [-4.05555, 8.585401, 6.3924], [-4.05555, 7.024419, 8.5232], [-4.05555, 8.585401, 10.654], [2.7037, -0.0, -0.0], [2.7037, 1.560982, 2.1308], [2.7037, -0.0, 4.2616], [2.7037, 1.560982, 6.3924], [2.7037, -0.0, 8.5232], [2.7037, 1.560982, 10.654], [1.35185, 2.341473, -0.0], [1.35185, 3.902455, 2.1308], [1.35185, 2.341473, 4.2616], [1.35185, 3.902455, 6.3924], [1.35185, 2.341473, 8.5232], [1.35185, 3.902455, 10.654], [-0.0, 4.682946, -0.0], [0.0, 6.243928, 2.1308], [-0.0, 4.682946, 4.2616], [0.0, 6.243928, 6.3924], [-0.0, 4.682946, 8.5232], [0.0, 6.243928, 10.654], [-1.35185, 7.024419, -0.0], [-1.35185, 8.585401, 2.1308], [-1.35185, 7.024419, 4.2616], [-1.35185, 8.585401, 6.3924], [-1.35185, 7.024419, 8.5232], [-1.35185, 8.585401, 10.654], [5.4074, -0.0, -0.0], [5.4074, 1.560982, 2.1308], [5.4074, -0.0, 4.2616], [5.4074, 1.560982, 6.3924], [5.4074, -0.0, 8.5232], [5.4074, 1.560982, 10.654], [4.05555, 2.341473, -0.0], [4.05555, 3.902455, 2.1308], [4.05555, 2.341473, 4.2616], [4.05555, 3.902455, 6.3924], [4.05555, 2.341473, 8.5232], [4.05555, 3.902455, 10.654], [2.7037, 4.682946, -0.0], [2.7037, 6.243928, 2.1308], [2.7037, 4.682946, 4.2616], [2.7037, 6.243928, 6.3924], [2.7037, 4.682946, 8.5232], [2.7037, 6.243928, 10.654], [1.35185, 7.024419, -0.0], [1.35185, 8.585401, 2.1308], [1.35185, 7.024419, 4.2616], [1.35185, 8.585401, 6.3924], [1.35185, 7.024419, 8.5232], [1.35185, 8.585401, 10.654], [8.1111, -0.0, -0.0], [8.1111, 1.560982, 2.1308], [8.1111, -0.0, 4.2616], [8.1111, 1.560982, 6.3924], [8.1111, -0.0, 8.5232], [8.1111, 1.560982, 10.654], [6.75925, 2.341473, -0.0], [6.75925, 3.902455, 2.1308], [6.75925, 2.341473, 4.2616], [6.75925, 3.902455, 6.3924], [6.75925, 2.341473, 8.5232], [6.75925, 3.902455, 10.654], [5.4074, 4.682946, -0.0], [5.4074, 6.243928, 2.1308], [5.4074, 4.682946, 4.2616], [5.4074, 6.243928, 6.3924], [5.4074, 4.682946, 8.5232], [5.4074, 6.243928, 10.654], [4.05555, 7.024419, -0.0], [4.05555, 8.585401, 2.1308], [4.05555, 7.024419, 4.2616], [4.05555, 8.585401, 6.3924], [4.05555, 7.024419, 8.5232], [4.05555, 8.585401, 10.654]]}}, {"cell": "grain with one Mg", "site": "in place of one Ru, 12 neighbours at 2.69–2.74 Å and the next at 3.77", "energy_from_the_grain_eV": 0.0, "k_mesh": [5, 5, 5], "energy_eV": -561542.4095408387, "stress_GPa": [[-0.6477, -0.0, -0.0], [-0.0, -0.6477, -0.0], [-0.0, -0.0, -1.0761]], "total_site_moment_bohr_magnetons": 0.0, "start_made_by": "relaxation in the learned potential PET-OMat", "start_angstrom": {"symbols": ["Mg", "Ru", "Ru", "Ru", "Ru", "Ru", "Ru", "Ru", "Ru", "Ru", "Ru", "Ru", "Ru", "Ru", "Ru", "Ru", "Ru", "Ru", "Ru", "Ru", "Ru", "Ru", "Ru", "Ru", "Ru", "Ru", "Ru", "Ru", "Ru", "Ru", "Ru", "Ru", "Ru", "Ru", "Ru", "Ru", "Ru", "Ru", "Ru", "Ru", "Ru", "Ru", "Ru", "Ru", "Ru", "Ru", "Ru", "Ru", "Ru", "Ru", "Ru", "Ru", "Ru", "Ru", "Ru", "Ru", "Ru", "Ru", "Ru", "Ru", "Ru", "Ru", "Ru", "Ru", "Ru", "Ru", "Ru", "Ru", "Ru", "Ru", "Ru", "Ru", "Ru", "Ru", "Ru", "Ru", "Ru", "Ru", "Ru", "Ru", "Ru", "Ru", "Ru", "Ru", "Ru", "Ru", "Ru", "Ru", "Ru", "Ru", "Ru", "Ru", "Ru", "Ru", "Ru", "Ru"], "cell": [[10.8148, 0.0, 0.0], [-5.4074, 9.365892, 0.0], [0.0, 0.0, 12.7848]], "positions": [[0.000944, 0.003896, 0.004883], [0.000944, 1.581261, 2.182374], [0.000944, 0.003896, 4.257735], [0.000944, 1.562424, 6.397283], [0.000944, 0.003896, 8.536831], [0.000944, 1.581261, 10.612192], [-1.376562, 2.376459, 0.004883], [-1.351407, 3.908454, 2.14247], [-1.356217, 2.348684, 4.275775], [-1.350951, 3.909272, 6.397283], [-1.356217, 2.348684, 8.518791], [-1.351407, 3.908454, 10.652096], [-2.696625, 4.690382, 0.004883], [-2.701185, 6.246339, 2.14247], [-2.703676, 4.686311, 4.268174], [-2.700249, 6.246325, 6.397283], [-2.703676, 4.686311, 8.526392], [-2.701185, 6.246339, 10.652096], [-4.04051, 6.990551, 0.004883], [-4.040418, 8.581106, 2.182374], [-4.054391, 7.022058, 4.275775], [-4.056732, 8.590525, 6.397283], [-4.054391, 7.022058, 8.518791], [-4.040418, 8.581106, 10.612192], [2.744397, 0.010571, 0.004883], [2.697113, 1.56053, 2.13142], [2.710171, 0.006839, 4.275775], [2.704517, 1.564805, 6.397283], [2.710171, 0.006839, 8.518791], [2.697113, 1.56053, 10.663146], [1.378451, 2.376459, 0.004883], [1.353295, 3.908454, 2.14247], [1.358106, 2.348684, 4.275775], [1.35284, 3.909272, 6.397283], [1.358106, 2.348684, 8.518791], [1.353295, 3.908454, 10.652096], [0.000944, 4.682843, 0.004883], [0.000944, 6.247824, 2.135231], [0.000944, 4.688597, 4.26655], [0.000944, 6.247824, 6.397283], [0.000944, 4.688597, 8.528016], [0.000944, 6.247824, 10.659335], [-1.354369, 7.030315, 0.004883], [-1.348835, 8.58868, 2.14247], [-1.349387, 7.027438, 4.26655], [-1.348353, 8.587876, 6.397283], [-1.349387, 7.027438, 8.528016], [-1.348835, 8.58868, 10.652096], [5.408344, -0.003183, 0.004883], [5.408344, 1.564791, 2.137184], [5.408344, 0.004959, 4.268174], [5.408344, 1.566572, 6.397283], [5.408344, 0.004959, 8.526392], [5.408344, 1.564791, 10.657382], [4.054753, 2.344364, 0.004883], [4.056418, 3.906395, 2.137184], [4.054714, 2.344341, 4.264775], [4.057961, 3.905505, 6.397283], [4.054714, 2.344341, 8.529791], [4.056418, 3.906395, 10.657382], [2.698513, 4.690382, 0.004883], [2.703074, 6.246339, 2.14247], [2.705564, 4.686311, 4.268174], [2.702137, 6.246325, 6.397283], [2.705564, 4.686311, 8.526392], [2.703074, 6.246339, 10.652096], [1.356257, 7.030315, 0.004883], [1.350723, 8.58868, 2.14247], [1.351275, 7.027438, 4.26655], [1.350242, 8.587876, 6.397283], [1.351275, 7.027438, 8.528016], [1.350723, 8.58868, 10.652096], [8.072291, 0.010571, 0.004883], [8.119576, 1.56053, 2.13142], [8.106518, 0.006839, 4.275775], [8.112171, 1.564805, 6.397283], [8.106518, 0.006839, 8.518791], [8.119576, 1.56053, 10.663146], [6.761936, 2.344364, 0.004883], [6.76027, 3.906395, 2.137184], [6.761975, 2.344341, 4.264775], [6.758728, 3.905505, 6.397283], [6.761975, 2.344341, 8.529791], [6.76027, 3.906395, 10.657382], [5.408344, 4.688853, 0.004883], [5.408344, 6.256521, 2.13142], [5.408344, 4.688898, 4.264775], [5.408344, 6.247971, 6.397283], [5.408344, 4.688898, 8.529791], [5.408344, 6.256521, 10.663146], [4.042398, 6.990551, 0.004883], [4.042307, 8.581106, 2.182374], [4.056279, 7.022058, 4.275775], [4.05862, 8.590525, 6.397283], [4.056279, 7.022058, 8.518791], [4.042307, 8.581106, 10.612192]]}, "relaxed_by_dft_angstrom": {"symbols": ["Mg", "Ru", "Ru", "Ru", "Ru", "Ru", "Ru", "Ru", "Ru", "Ru", "Ru", "Ru", "Ru", "Ru", "Ru", "Ru", "Ru", "Ru", "Ru", "Ru", "Ru", "Ru", "Ru", "Ru", "Ru", "Ru", "Ru", "Ru", "Ru", "Ru", "Ru", "Ru", "Ru", "Ru", "Ru", "Ru", "Ru", "Ru", "Ru", "Ru", "Ru", "Ru", "Ru", "Ru", "Ru", "Ru", "Ru", "Ru", "Ru", "Ru", "Ru", "Ru", "Ru", "Ru", "Ru", "Ru", "Ru", "Ru", "Ru", "Ru", "Ru", "Ru", "Ru", "Ru", "Ru", "Ru", "Ru", "Ru", "Ru", "Ru", "Ru", "Ru", "Ru", "Ru", "Ru", "Ru", "Ru", "Ru", "Ru", "Ru", "Ru", "Ru", "Ru", "Ru", "Ru", "Ru", "Ru", "Ru", "Ru", "Ru", "Ru", "Ru", "Ru", "Ru", "Ru", "Ru"], "cell": [[10.8148, 0.0, 0.0], [-5.4074, 9.365892, 0.0], [0.0, 0.0, 12.7848]], "positions": [[0.000944, 0.003896, 0.004883], [0.000944, 1.580316, 2.184175], [0.000944, 0.003896, 4.26027], [0.000944, 1.564229, 6.397283], [0.000944, 0.003896, 8.534296], [0.000944, 1.580316, 10.610391], [-1.372742, 2.374272, 0.004883], [-1.352534, 3.90695, 2.141518], [-1.357335, 2.349568, 4.273854], [-1.352075, 3.909015, 6.397283], [-1.357335, 2.349568, 8.520712], [-1.352534, 3.90695, 10.653048], [-2.698021, 4.689576, 0.004883], [-2.703051, 6.246115, 2.141518], [-2.704358, 4.685917, 4.269091], [-2.701034, 6.24548, 6.397283], [-2.704358, 4.685917, 8.525475], [-2.703051, 6.246115, 10.653048], [-4.040493, 6.994953, 0.004883], [-4.041237, 8.581579, 2.184175], [-4.054184, 7.020649, 4.273854], [-4.055169, 8.589622, 6.397283], [-4.054184, 7.020649, 8.520712], [-4.041237, 8.581579, 10.610391], [2.740593, 0.008355, 0.004883], [2.697746, 1.560895, 2.129273], [2.711495, 0.007365, 4.273854], [2.704471, 1.564778, 6.397283], [2.711495, 0.007365, 8.520712], [2.697746, 1.560895, 10.665293], [1.37463, 2.374272, 0.004883], [1.354422, 3.90695, 2.141518], [1.359223, 2.349568, 4.273854], [1.353963, 3.909015, 6.397283], [1.359223, 2.349568, 8.520712], [1.354422, 3.90695, 10.653048], [0.000944, 4.679431, 0.004883], [0.000944, 6.247824, 2.135907], [0.000944, 4.687314, 4.264742], [0.000944, 6.247824, 6.397283], [0.000944, 4.687314, 8.529824], [0.000944, 6.247824, 10.658659], [-1.357324, 7.032021, 0.004883], [-1.349573, 8.590408, 2.141518], [-1.350497, 7.028079, 4.264742], [-1.348015, 8.588978, 6.397283], [-1.350497, 7.028079, 8.529824], [-1.349573, 8.590408, 10.653048], [5.408344, -0.001571, 0.004883], [5.408344, 1.564558, 2.137524], [5.408344, 0.005746, 4.269091], [5.408344, 1.565885, 6.397283], [5.408344, 0.005746, 8.525475], [5.408344, 1.564558, 10.657042], [4.051372, 2.342412, 0.004883], [4.056216, 3.906512, 2.137524], [4.053486, 2.343632, 4.263789], [4.057366, 3.905848, 6.397283], [4.053486, 2.343632, 8.530777], [4.056216, 3.906512, 10.657042], [2.69991, 4.689576, 0.004883], [2.70494, 6.246115, 2.141518], [2.706246, 4.685917, 4.269091], [2.702922, 6.24548, 6.397283], [2.706246, 4.685917, 8.525475], [2.70494, 6.246115, 10.653048], [1.359213, 7.032021, 0.004883], [1.351462, 8.590408, 2.141518], [1.352385, 7.028079, 4.264742], [1.349903, 8.588978, 6.397283], [1.352385, 7.028079, 8.529824], [1.351462, 8.590408, 10.653048], [8.076096, 0.008355, 0.004883], [8.118943, 1.560895, 2.129273], [8.105194, 0.007365, 4.273854], [8.112218, 1.564778, 6.397283], [8.105194, 0.007365, 8.520712], [8.118943, 1.560895, 10.665293], [6.765316, 2.342412, 0.004883], [6.760472, 3.906512, 2.137524], [6.763202, 2.343632, 4.263789], [6.759322, 3.905848, 6.397283], [6.763202, 2.343632, 8.530777], [6.760472, 3.906512, 10.657042], [5.408344, 4.692757, 0.004883], [5.408344, 6.25579, 2.129273], [5.408344, 4.690316, 4.263789], [5.408344, 6.248025, 6.397283], [5.408344, 4.690316, 8.530777], [5.408344, 6.25579, 10.665293], [4.042382, 6.994953, 0.004883], [4.043125, 8.581579, 2.184175], [4.056073, 7.020649, 4.273854], [4.057057, 8.589622, 6.397283], [4.056073, 7.020649, 8.520712], [4.043125, 8.581579, 10.610391]]}}, {"cell": "clean Σ7(21-30) tilt boundary", "k_mesh": [4, 5, 2], "energy_eV": -518367.3519199305, "stress_GPa": [[-1.9468, 0.0, -0.1943], [0.0, -1.3993, 0.0], [-0.1943, 0.0, 0.2941]], "total_site_moment_bohr_magnetons": 0.0, "start_made_by": "relaxation in the learned potential PET-OMat", "start_angstrom": {"symbols": ["Ru", "Ru", "Ru", "Ru", "Ru", "Ru", "Ru", "Ru", "Ru", "Ru", "Ru", "Ru", "Ru", "Ru", "Ru", "Ru", "Ru", "Ru", "Ru", "Ru", "Ru", "Ru", "Ru", "Ru", "Ru", "Ru", "Ru", "Ru", "Ru", "Ru", "Ru", "Ru", "Ru", "Ru", "Ru", "Ru", "Ru", "Ru", "Ru", "Ru", "Ru", "Ru", "Ru", "Ru", "Ru", "Ru", "Ru", "Ru", "Ru", "Ru", "Ru", "Ru", "Ru", "Ru", "Ru", "Ru", "Ru", "Ru", "Ru", "Ru", "Ru", "Ru", "Ru", "Ru", "Ru", "Ru", "Ru", "Ru", "Ru", "Ru", "Ru", "Ru", "Ru", "Ru", "Ru", "Ru", "Ru", "Ru", "Ru", "Ru", "Ru", "Ru", "Ru", "Ru", "Ru", "Ru", "Ru", "Ru"], "cell": [[8.5232, 0.0, 0.0], [0.0, 7.153318, 0.0], [1.70464, 0.0, 19.963102]], "positions": [[2.776011, 2.467743, 15.39918], [4.81435, 0.773659, 15.719902], [2.808859, 4.809463, 16.422258], [4.910156, 3.308868, 16.615351], [2.728512, 0.270566, 17.133561], [4.891483, 5.930057, 17.470215], [2.756211, 2.788362, 18.078582], [4.881137, 1.284975, 18.338855], [2.767071, 5.379304, 18.95498], [4.892705, 3.832356, 19.229319], [2.755168, 0.773532, 19.828741], [3.191268, 6.391709, 0.158224], [1.053731, 3.332886, 0.757645], [3.179365, 1.785938, 1.031984], [1.065299, 5.880266, 1.648109], [3.190225, 4.376879, 1.908382], [1.054953, 1.235184, 2.516749], [3.217925, 6.894676, 2.853404], [1.03628, 3.856374, 3.371614], [3.137577, 2.355778, 3.564706], [1.132086, 6.391582, 4.267062], [3.170425, 4.697498, 4.587784], [1.891945, 6.044402, 14.569336], [4.115206, 4.350318, 14.248614], [1.859097, 1.232805, 13.546257], [4.0194, 6.885527, 13.353165], [1.939445, 3.847225, 12.834955], [4.038073, 2.353398, 12.4983], [1.911745, 6.365021, 11.889934], [4.048419, 4.861634, 11.62966], [1.900885, 1.802645, 11.013536], [4.036851, 0.255697, 10.739197], [1.912788, 4.350191, 10.139775], [4.033648, 2.81505, 9.847189], [1.909585, 6.909545, 9.247768], [4.045551, 5.362597, 8.973429], [1.898017, 2.303607, 8.357304], [4.034691, 0.800221, 8.097031], [1.908363, 4.811843, 7.488664], [4.006992, 3.318017, 7.15201], [1.927036, 0.279715, 6.6338], [4.087339, 5.932437, 6.440707], [1.83123, 2.814923, 5.738351], [4.054491, 1.120839, 5.417629], [7.037611, 2.467743, 15.39918], [9.07595, 0.773659, 15.719902], [7.070459, 4.809463, 16.422258], [9.171756, 3.308868, 16.615351], [6.990112, 0.270566, 17.133561], [9.153083, 5.930057, 17.470215], [7.017811, 2.788362, 18.078582], [9.142737, 1.284975, 18.338855], [7.028671, 5.379304, 18.95498], [9.154305, 3.832356, 19.229319], [7.016768, 0.773532, 19.828741], [7.452868, 6.391709, 0.158224], [5.315331, 3.332886, 0.757645], [7.440965, 1.785938, 1.031984], [5.326899, 5.880266, 1.648109], [7.451825, 4.376879, 1.908382], [5.316553, 1.235184, 2.516749], [7.479525, 6.894676, 2.853404], [5.29788, 3.856374, 3.371614], [7.399177, 2.355778, 3.564706], [5.393686, 6.391582, 4.267062], [7.432025, 4.697498, 4.587784], [6.153545, 6.044402, 14.569336], [8.376806, 4.350318, 14.248614], [6.120697, 1.232805, 13.546257], [8.281, 6.885527, 13.353165], [6.201045, 3.847225, 12.834955], [8.299673, 2.353398, 12.4983], [6.173345, 6.365021, 11.889934], [8.310019, 4.861634, 11.62966], [6.162485, 1.802645, 11.013536], [8.298451, 0.255697, 10.739197], [6.174388, 4.350191, 10.139775], [8.295248, 2.81505, 9.847189], [6.171185, 6.909545, 9.247768], [8.307151, 5.362597, 8.973429], [6.159617, 2.303607, 8.357304], [8.296291, 0.800221, 8.097031], [6.169963, 4.811843, 7.488664], [8.268592, 3.318017, 7.15201], [6.188636, 0.279715, 6.6338], [8.348939, 5.932437, 6.440707], [6.09283, 2.814923, 5.738351], [8.316091, 1.120839, 5.417629]]}, "relaxed_by_dft_angstrom": {"symbols": ["Ru", "Ru", "Ru", "Ru", "Ru", "Ru", "Ru", "Ru", "Ru", "Ru", "Ru", "Ru", "Ru", "Ru", "Ru", "Ru", "Ru", "Ru", "Ru", "Ru", "Ru", "Ru", "Ru", "Ru", "Ru", "Ru", "Ru", "Ru", "Ru", "Ru", "Ru", "Ru", "Ru", "Ru", "Ru", "Ru", "Ru", "Ru", "Ru", "Ru", "Ru", "Ru", "Ru", "Ru", "Ru", "Ru", "Ru", "Ru", "Ru", "Ru", "Ru", "Ru", "Ru", "Ru", "Ru", "Ru", "Ru", "Ru", "Ru", "Ru", "Ru", "Ru", "Ru", "Ru", "Ru", "Ru", "Ru", "Ru", "Ru", "Ru", "Ru", "Ru", "Ru", "Ru", "Ru", "Ru", "Ru", "Ru", "Ru", "Ru", "Ru", "Ru", "Ru", "Ru", "Ru", "Ru", "Ru", "Ru"], "cell": [[8.5232, 0.0, 0.0], [0.0, 7.153318, 0.0], [1.70464, 0.0, 19.963102]], "positions": [[2.792939, 2.470579, 15.385663], [4.820038, 0.774963, 15.722525], [2.79721, 4.809615, 16.422747], [4.915034, 3.316141, 16.624051], [2.727698, 0.266132, 17.116726], [4.895806, 5.927528, 17.459346], [2.752251, 2.7919, 18.072593], [4.882865, 1.288611, 18.333454], [2.772863, 5.387952, 18.953972], [4.893718, 3.840813, 19.221853], [2.755332, 0.76991, 19.826138], [3.191104, 6.395331, 0.160826], [1.052719, 3.324428, 0.765111], [3.173573, 1.777289, 1.032992], [1.063571, 5.87663, 1.65351], [3.194185, 4.373341, 1.914371], [1.05063, 1.237713, 2.527618], [3.218738, 6.89911, 2.870238], [1.031402, 3.849101, 3.362913], [3.149226, 2.355627, 3.564217], [1.126398, 6.390279, 4.264439], [3.153497, 4.694662, 4.601301], [1.875017, 6.047238, 14.582852], [4.109518, 4.351622, 14.24599], [1.870746, 1.232956, 13.545768], [4.014522, 6.8928, 13.344464], [1.940258, 3.842791, 12.851789], [4.03375, 2.350869, 12.509169], [1.915705, 6.368559, 11.895922], [4.046691, 4.86527, 11.635061], [1.895093, 1.811293, 11.014543], [4.035839, 0.264154, 10.746662], [1.912624, 4.346569, 10.142377], [4.033812, 2.818672, 9.844587], [1.910598, 6.901087, 9.240302], [4.051343, 5.353948, 8.972421], [1.899745, 2.299971, 8.351903], [4.030731, 0.796682, 8.091042], [1.912686, 4.814372, 7.477795], [4.006178, 3.322451, 7.135175], [1.931914, 0.272442, 6.6425], [4.07569, 5.932286, 6.441196], [1.836918, 2.81362, 5.740974], [4.071419, 1.118003, 5.404112], [7.054539, 2.470579, 15.385663], [9.081638, 0.774963, 15.722525], [7.05881, 4.809615, 16.422747], [9.176634, 3.316141, 16.624051], [6.989298, 0.266132, 17.116726], [9.157406, 5.927528, 17.459346], [7.013851, 2.7919, 18.072593], [9.144465, 1.288611, 18.333454], [7.034463, 5.387952, 18.953972], [9.155318, 3.840813, 19.221853], [7.016932, 0.76991, 19.826138], [7.452704, 6.395331, 0.160826], [5.314319, 3.324428, 0.765111], [7.435173, 1.777289, 1.032992], [5.325171, 5.87663, 1.65351], [7.455785, 4.373341, 1.914371], [5.31223, 1.237713, 2.527618], [7.480338, 6.89911, 2.870238], [5.293002, 3.849101, 3.362913], [7.410826, 2.355627, 3.564217], [5.387998, 6.390279, 4.264439], [7.415097, 4.694662, 4.601301], [6.136617, 6.047238, 14.582852], [8.371118, 4.351622, 14.24599], [6.132346, 1.232956, 13.545768], [8.276122, 6.8928, 13.344464], [6.201858, 3.842791, 12.851789], [8.29535, 2.350869, 12.509169], [6.177305, 6.368559, 11.895922], [8.308291, 4.86527, 11.635061], [6.156693, 1.811293, 11.014543], [8.297439, 0.264154, 10.746662], [6.174224, 4.346569, 10.142377], [8.295412, 2.818672, 9.844587], [6.172198, 6.901087, 9.240302], [8.312943, 5.353948, 8.972421], [6.161345, 2.299971, 8.351903], [8.292331, 0.796682, 8.091042], [6.174286, 4.814372, 7.477795], [8.267778, 3.322451, 7.135175], [6.193514, 0.272442, 6.6425], [8.33729, 5.932286, 6.441196], [6.098518, 2.81362, 5.740974], [8.333019, 1.118003, 5.404112]]}}, {"cell": "Σ7(21-30) tilt boundary with one Mg", "site": "in place of one Ru, 0.2 Å from site 2, 10 neighbours at 2.60–2.88 Å and the next at 3.44", "energy_from_the_grain_eV": -0.752, "k_mesh": [4, 5, 2], "energy_eV": -514403.0817762192, "stress_GPa": [[-2.5533, -0.1908, 0.4722], [-0.1908, -1.795, 0.4759], [0.4722, 0.4759, -0.985]], "total_site_moment_bohr_magnetons": 0.0, "start_made_by": "relaxation in the learned potential PET-OMat", "start_angstrom": {"symbols": ["Ru", "Ru", "Ru", "Ru", "Ru", "Ru", "Ru", "Ru", "Ru", "Ru", "Ru", "Ru", "Ru", "Ru", "Ru", "Ru", "Ru", "Ru", "Ru", "Ru", "Ru", "Ru", "Ru", "Ru", "Ru", "Ru", "Ru", "Ru", "Ru", "Ru", "Ru", "Ru", "Ru", "Ru", "Ru", "Ru", "Ru", "Ru", "Ru", "Ru", "Ru", "Ru", "Mg", "Ru", "Ru", "Ru", "Ru", "Ru", "Ru", "Ru", "Ru", "Ru", "Ru", "Ru", "Ru", "Ru", "Ru", "Ru", "Ru", "Ru", "Ru", "Ru", "Ru", "Ru", "Ru", "Ru", "Ru", "Ru", "Ru", "Ru", "Ru", "Ru", "Ru", "Ru", "Ru", "Ru", "Ru", "Ru", "Ru", "Ru", "Ru", "Ru", "Ru", "Ru", "Ru", "Ru", "Ru", "Ru"], "cell": [[8.5232, 0.0, 0.0], [0.0, 7.153318, 0.0], [1.70464, 0.0, 19.963102]], "positions": [[2.808891, 2.479959, 15.381264], [4.832347, 0.794099, 15.729516], [2.821367, 4.824074, 16.425788], [4.935667, 3.3338, 16.620724], [2.748704, 0.285141, 17.120532], [4.920528, 5.948073, 17.456437], [2.776654, 2.812427, 18.064711], [4.908718, 1.312354, 18.334117], [2.79995, 5.412741, 18.94941], [4.9238, 3.863457, 19.213061], [2.786303, 0.796297, 19.824911], [3.220301, 6.423482, 0.157114], [1.084738, 3.352292, 0.744114], [3.209303, 1.806628, 1.03379], [1.092659, 5.909837, 1.638108], [3.232096, 4.403118, 1.886735], [1.096031, 1.272357, 2.530446], [3.244025, 6.92433, 2.871248], [1.065419, 3.898391, 3.287951], [3.239031, 2.386147, 3.574434], [1.128522, 6.429777, 4.270373], [3.179197, 4.781812, 4.567079], [1.855861, 6.040714, 14.598932], [4.102796, 4.354568, 14.248039], [1.85901, 1.221662, 13.554486], [3.996521, 6.886597, 13.360433], [1.925082, 3.829397, 12.868473], [4.014951, 2.33812, 12.527489], [1.896053, 6.355571, 11.91564], [4.02632, 4.851204, 11.652287], [1.872477, 1.803014, 11.018423], [4.0127, 0.249185, 10.763779], [1.88925, 4.326169, 10.159989], [4.013596, 2.802745, 9.860823], [1.882422, 6.865345, 9.261737], [4.034172, 5.337097, 9.004007], [1.875161, 2.265375, 8.397653], [3.994905, 0.776782, 8.100551], [1.898872, 4.837213, 7.519573], [3.991299, 3.304134, 7.153346], [1.891281, 0.212751, 6.665705], [4.069319, 5.881497, 6.462099], [1.691915, 2.764022, 5.662638], [4.032716, 1.087383, 5.389849], [7.070274, 2.478928, 15.383215], [9.095256, 0.793606, 15.72875], [7.08263, 4.823406, 16.426771], [9.197219, 3.333665, 16.619625], [7.010502, 0.284042, 17.119394], [9.182002, 5.947639, 17.455795], [7.03835, 2.810911, 18.065972], [9.170356, 1.312542, 18.332938], [7.061272, 5.412236, 18.949987], [9.182256, 3.862799, 19.212299], [7.04667, 0.795225, 19.824449], [7.480945, 6.422994, 0.154443], [5.346876, 3.345542, 0.755872], [7.470473, 1.804601, 1.033916], [5.356327, 5.907118, 1.646018], [7.473861, 4.402995, 1.884635], [5.362641, 1.257298, 2.517337], [7.506773, 6.922355, 2.864283], [5.332119, 3.881474, 3.354088], [7.466035, 2.381718, 3.574503], [5.406588, 6.415291, 4.27397], [7.454603, 4.707157, 4.574731], [6.116636, 6.041336, 14.601012], [8.364426, 4.353673, 14.248724], [6.120133, 1.222667, 13.557267], [8.258952, 6.885244, 13.3617], [6.187009, 3.827885, 12.869771], [8.279068, 2.337041, 12.529406], [6.157536, 6.354829, 11.918481], [8.288406, 4.850496, 11.652103], [6.133421, 1.7963, 11.031664], [8.274405, 0.248413, 10.767979], [6.148817, 4.327434, 10.168604], [8.267133, 2.797211, 9.860888], [6.144409, 6.885676, 9.26549], [8.280517, 5.332027, 9.002203], [6.121824, 2.265602, 8.373754], [8.268611, 0.775576, 8.10896], [6.142525, 4.79647, 7.512242], [8.189414, 3.291394, 7.186193], [6.148536, 0.237069, 6.683077], [8.309291, 5.870142, 6.470927], [6.075451, 2.820112, 5.740032], [8.197421, 1.042074, 5.444332]]}, "relaxed_by_dft_angstrom": {"symbols": ["Ru", "Ru", "Ru", "Ru", "Ru", "Ru", "Ru", "Ru", "Ru", "Ru", "Ru", "Ru", "Ru", "Ru", "Ru", "Ru", "Ru", "Ru", "Ru", "Ru", "Ru", "Ru", "Ru", "Ru", "Ru", "Ru", "Ru", "Ru", "Ru", "Ru", "Ru", "Ru", "Ru", "Ru", "Ru", "Ru", "Ru", "Ru", "Ru", "Ru", "Ru", "Ru", "Mg", "Ru", "Ru", "Ru", "Ru", "Ru", "Ru", "Ru", "Ru", "Ru", "Ru", "Ru", "Ru", "Ru", "Ru", "Ru", "Ru", "Ru", "Ru", "Ru", "Ru", "Ru", "Ru", "Ru", "Ru", "Ru", "Ru", "Ru", "Ru", "Ru", "Ru", "Ru", "Ru", "Ru", "Ru", "Ru", "Ru", "Ru", "Ru", "Ru", "Ru", "Ru", "Ru", "Ru", "Ru", "Ru"], "cell": [[8.5232, 0.0, 0.0], [0.0, 7.153318, 0.0], [1.70464, 0.0, 19.963102]], "positions": [[2.809151, 2.476182, 15.382465], [4.837292, 0.794948, 15.729481], [2.828722, 4.822297, 16.427683], [4.937964, 3.332434, 16.617367], [2.750979, 0.279785, 17.117737], [4.923928, 5.946032, 17.452073], [2.781181, 2.810735, 18.063453], [4.912765, 1.309483, 18.329157], [2.805715, 5.413108, 18.949522], [4.927735, 3.862303, 19.213889], [2.790219, 0.79739, 19.822787], [3.228233, 6.420839, 0.15753], [1.093478, 3.349637, 0.743311], [3.212707, 1.806117, 1.032777], [1.096607, 5.90083, 1.639972], [3.237023, 4.402833, 1.888827], [1.107561, 1.265729, 2.512593], [3.245451, 6.920856, 2.857709], [1.069001, 3.894858, 3.287458], [3.244538, 2.375985, 3.568592], [1.14056, 6.430631, 4.275256], [3.187262, 4.7705, 4.579301], [1.855421, 6.039504, 14.599252], [4.10071, 4.357672, 14.248982], [1.850951, 1.223047, 13.553075], [3.99555, 6.887476, 13.363069], [1.923717, 3.829928, 12.871103], [4.012143, 2.341251, 12.535361], [1.893569, 6.356677, 11.918126], [4.018981, 4.856122, 11.653534], [1.86662, 1.804657, 11.019395], [4.009391, 0.251669, 10.764768], [1.88448, 4.325622, 10.156099], [4.005949, 2.801173, 9.857493], [1.882395, 6.871738, 9.253836], [4.029664, 5.34774, 9.00508], [1.863326, 2.275738, 8.397589], [3.991823, 0.7836, 8.104765], [1.897974, 4.826963, 7.521903], [3.990118, 3.302862, 7.164264], [1.87909, 0.22843, 6.657443], [4.064034, 5.894392, 6.46108], [1.672752, 2.75078, 5.652836], [4.024719, 1.101152, 5.402555], [7.068941, 2.47723, 15.385307], [9.099468, 0.795256, 15.727807], [7.089822, 4.823394, 16.428518], [9.198189, 3.331145, 16.616915], [7.014996, 0.280286, 17.117008], [9.185108, 5.944558, 17.451854], [7.041548, 2.808917, 18.067122], [9.174468, 1.3104, 18.329207], [7.06787, 5.411956, 18.951277], [9.186971, 3.859774, 19.210318], [7.049904, 0.793855, 19.823124], [7.488844, 6.421157, 0.15487], [5.353946, 3.341381, 0.756655], [7.474846, 1.803383, 1.031869], [5.361024, 5.90303, 1.645958], [7.478553, 4.399745, 1.882816], [5.370635, 1.251406, 2.502494], [7.508969, 6.921177, 2.859733], [5.33856, 3.877534, 3.355882], [7.482114, 2.377511, 3.570748], [5.404104, 6.426392, 4.2727], [7.474998, 4.711425, 4.560737], [6.116413, 6.038827, 14.601466], [8.363445, 4.354921, 14.248719], [6.115744, 1.222426, 13.558345], [8.258724, 6.883624, 13.36349], [6.184622, 3.829739, 12.872774], [8.27401, 2.339761, 12.531653], [6.156193, 6.35328, 11.917755], [8.285393, 4.853242, 11.651794], [6.126331, 1.799841, 11.03722], [8.27346, 0.252351, 10.771004], [6.143552, 4.327864, 10.169568], [8.263637, 2.796548, 9.862887], [6.141675, 6.890945, 9.270671], [8.277343, 5.335094, 8.999471], [6.112267, 2.263904, 8.377618], [8.267695, 0.777582, 8.117375], [6.131842, 4.801409, 7.520628], [8.177622, 3.29442, 7.203133], [6.140736, 0.242253, 6.686785], [8.312151, 5.858775, 6.472518], [6.07228, 2.844494, 5.740087], [8.158433, 1.029436, 5.447185]]}}, {"cell": "Σ7(21-30) tilt boundary with one Mg", "site": "in place of one Ru, 0.1 Å from site 6, 12 neighbours at 2.60–3.01 Å and the next at 3.69", "energy_from_the_grain_eV": -0.26, "k_mesh": [4, 5, 2], "energy_eV": -514402.60240388423, "stress_GPa": [[-2.8031, 0.0941, -0.2507], [0.0941, -1.8937, 0.4206], [-0.2507, 0.4206, -0.2953]], "total_site_moment_bohr_magnetons": 0.0, "start_made_by": "relaxation in the learned potential PET-OMat", "start_angstrom": {"symbols": ["Ru", "Ru", "Ru", "Ru", "Ru", "Ru", "Ru", "Ru", "Ru", "Ru", "Ru", "Ru", "Ru", "Ru", "Ru", "Ru", "Ru", "Ru", "Ru", "Ru", "Ru", "Ru", "Ru", "Ru", "Ru", "Ru", "Ru", "Ru", "Ru", "Ru", "Ru", "Ru", "Ru", "Ru", "Ru", "Ru", "Ru", "Ru", "Ru", "Ru", "Ru", "Ru", "Ru", "Ru", "Ru", "Ru", "Ru", "Ru", "Ru", "Ru", "Ru", "Ru", "Ru", "Ru", "Ru", "Ru", "Ru", "Ru", "Ru", "Ru", "Ru", "Ru", "Ru", "Ru", "Ru", "Ru", "Ru", "Ru", "Ru", "Ru", "Mg", "Ru", "Ru", "Ru", "Ru", "Ru", "Ru", "Ru", "Ru", "Ru", "Ru", "Ru", "Ru", "Ru", "Ru", "Ru", "Ru", "Ru"], "cell": [[8.5232, 0.0, 0.0], [0.0, 7.153318, 0.0], [1.70464, 0.0, 19.963102]], "positions": [[2.805201, 2.446667, 15.389461], [4.81545, 0.778721, 15.740015], [2.786679, 4.784781, 16.444445], [4.922367, 3.306364, 16.626559], [2.733443, 0.244788, 17.131754], [4.903665, 5.910563, 17.456851], [2.759183, 2.773567, 18.085669], [4.888937, 1.274229, 18.343709], [2.77819, 5.373888, 18.95905], [4.898143, 3.826847, 19.227143], [2.759614, 0.754522, 19.836002], [3.195433, 6.381868, 0.166754], [1.056845, 3.31131, 0.772646], [3.177178, 1.764213, 1.03888], [1.067239, 5.864893, 1.662014], [3.197835, 4.362103, 1.918925], [1.053346, 1.226011, 2.533976], [3.221909, 6.888432, 2.874988], [1.034864, 3.841012, 3.3678], [3.147332, 2.347777, 3.566808], [1.127563, 6.384783, 4.272668], [3.159474, 4.688933, 4.605912], [1.888658, 6.057227, 14.580954], [4.057337, 4.429361, 14.29678], [1.855827, 1.242069, 13.548726], [4.009217, 6.92238, 13.335067], [1.940569, 3.861652, 12.842663], [3.9883, 2.358516, 12.525568], [1.910184, 6.394828, 11.892661], [4.005705, 4.892863, 11.63037], [1.88727, 1.827028, 11.0086], [4.023911, 0.287615, 10.742422], [1.906789, 4.360973, 10.130511], [4.027994, 2.839393, 9.856877], [1.904494, 6.920273, 9.235413], [4.042186, 5.373096, 8.969117], [1.895387, 2.318316, 8.356581], [4.025298, 0.815513, 8.089998], [1.908058, 4.830727, 7.47223], [4.001369, 3.33822, 7.136866], [1.929806, 0.285725, 6.640415], [4.071562, 5.947654, 6.441658], [1.834973, 2.821558, 5.745046], [4.075072, 1.128052, 5.405543], [7.092159, 2.414514, 15.399096], [9.098594, 0.764346, 15.736828], [7.054687, 4.774086, 16.414848], [9.189993, 3.302522, 16.647572], [6.997833, 0.246925, 17.125991], [9.157966, 5.907344, 17.46309], [7.017946, 2.775027, 18.084458], [9.150084, 1.273743, 18.344152], [7.038156, 5.370134, 18.954735], [9.159469, 3.825842, 19.23302], [7.021213, 0.7551, 19.833448], [7.455728, 6.380551, 0.167641], [5.317182, 3.311348, 0.770597], [7.438554, 1.764254, 1.039844], [5.328576, 5.86476, 1.657645], [7.459478, 4.361982, 1.919947], [5.314821, 1.226298, 2.532365], [7.482829, 6.88818, 2.875926], [5.296259, 3.841776, 3.36627], [7.407355, 2.347488, 3.567595], [5.389321, 6.385453, 4.271299], [7.420743, 4.688932, 4.604596], [6.112018, 6.08513, 14.607897], [8.414705, 4.391187, 14.287833], [6.129237, 1.250208, 13.56316], [8.269824, 6.887658, 13.352789], [6.201714, 3.884051, 12.946517], [8.330653, 2.365746, 12.511919], [6.171399, 6.418767, 11.883485], [8.341766, 4.880698, 11.635143], [6.149818, 1.807806, 10.999307], [8.297495, 0.281724, 10.746459], [6.165882, 4.363891, 10.107258], [8.287876, 2.837577, 9.857042], [6.167217, 6.925771, 9.24551], [8.310267, 5.371339, 8.970365], [6.157242, 2.319255, 8.352998], [8.288963, 0.815084, 8.091172], [6.170643, 4.829818, 7.490305], [8.265061, 3.337598, 7.135196], [6.191458, 0.288121, 6.640457], [8.326482, 5.94799, 6.441969], [6.094222, 2.825887, 5.746054], [8.336159, 1.128127, 5.405764]]}, "relaxed_by_dft_angstrom": {"symbols": ["Ru", "Ru", "Ru", "Ru", "Ru", "Ru", "Ru", "Ru", "Ru", "Ru", "Ru", "Ru", "Ru", "Ru", "Ru", "Ru", "Ru", "Ru", "Ru", "Ru", "Ru", "Ru", "Ru", "Ru", "Ru", "Ru", "Ru", "Ru", "Ru", "Ru", "Ru", "Ru", "Ru", "Ru", "Ru", "Ru", "Ru", "Ru", "Ru", "Ru", "Ru", "Ru", "Ru", "Ru", "Ru", "Ru", "Ru", "Ru", "Ru", "Ru", "Ru", "Ru", "Ru", "Ru", "Ru", "Ru", "Ru", "Ru", "Ru", "Ru", "Ru", "Ru", "Ru", "Ru", "Ru", "Ru", "Ru", "Ru", "Ru", "Ru", "Mg", "Ru", "Ru", "Ru", "Ru", "Ru", "Ru", "Ru", "Ru", "Ru", "Ru", "Ru", "Ru", "Ru", "Ru", "Ru", "Ru", "Ru"], "cell": [[8.5232, 0.0, 0.0], [0.0, 7.153318, 0.0], [1.70464, 0.0, 19.963102]], "positions": [[2.812811, 2.435742, 15.397242], [4.826397, 0.771991, 15.736575], [2.78695, 4.777218, 16.440674], [4.927047, 3.297861, 16.625466], [2.736536, 0.242092, 17.123786], [4.90216, 5.91074, 17.458143], [2.761161, 2.765493, 18.088195], [4.890965, 1.268921, 18.345405], [2.782389, 5.368767, 18.956605], [4.896697, 3.823642, 19.226478], [2.76084, 0.752021, 19.838842], [3.197223, 6.378526, 0.167877], [1.05832, 3.309516, 0.771153], [3.178126, 1.761818, 1.038332], [1.068497, 5.862583, 1.662243], [3.1986, 4.360035, 1.916856], [1.054877, 1.223803, 2.533326], [3.221817, 6.886111, 2.872334], [1.03962, 3.839414, 3.367913], [3.148383, 2.346248, 3.566115], [1.127442, 6.384037, 4.272932], [3.167525, 4.688301, 4.598036], [1.901261, 6.064797, 14.588538], [4.071665, 4.442089, 14.305356], [1.845034, 1.260728, 13.557669], [4.009685, 6.931128, 13.333083], [1.93878, 3.872864, 12.844792], [3.981252, 2.356109, 12.525814], [1.902493, 6.398556, 11.887537], [3.998286, 4.899539, 11.637037], [1.886117, 1.82658, 11.001372], [4.022599, 0.29456, 10.744116], [1.905388, 4.369395, 10.130299], [4.022451, 2.843413, 9.855534], [1.895669, 6.921531, 9.240172], [4.041948, 5.376189, 8.969095], [1.89115, 2.319356, 8.355071], [4.020676, 0.819952, 8.091559], [1.903057, 4.829827, 7.467545], [3.998494, 3.341013, 7.139166], [1.925361, 0.285688, 6.642875], [4.070288, 5.948084, 6.4437], [1.833657, 2.822562, 5.743519], [4.070312, 1.127602, 5.408022], [7.091961, 2.414908, 15.399057], [9.089787, 0.756209, 15.74256], [7.059659, 4.781709, 16.424121], [9.18891, 3.293187, 16.645209], [6.99926, 0.239673, 17.130322], [9.159459, 5.908124, 17.469601], [7.019522, 2.77241, 18.084334], [9.153968, 1.270399, 18.346816], [7.041569, 5.368343, 18.956582], [9.158117, 3.82345, 19.232508], [7.022075, 0.752013, 19.834743], [7.45873, 6.377878, 0.168701], [5.318048, 3.308801, 0.770581], [7.438713, 1.762749, 1.03944], [5.329129, 5.8609, 1.658496], [7.462265, 4.359604, 1.918562], [5.317238, 1.224011, 2.533468], [7.482175, 6.885219, 2.87486], [5.299897, 3.83899, 3.365938], [7.409625, 2.346349, 3.567784], [5.388049, 6.382802, 4.272142], [7.427944, 4.690271, 4.595778], [6.118854, 6.057085, 14.580714], [8.412215, 4.416153, 14.310128], [6.139731, 1.239863, 13.570225], [8.282334, 6.893937, 13.348757], [6.20055, 3.877616, 12.919714], [8.339152, 2.370399, 12.492589], [6.168429, 6.415675, 11.874047], [8.346447, 4.8782, 11.640001], [6.146262, 1.807048, 11.0016], [8.290461, 0.28744, 10.745006], [6.16102, 4.372441, 10.109235], [8.287633, 2.84242, 9.853471], [6.162097, 6.934592, 9.250742], [8.304272, 5.372689, 8.970671], [6.152209, 2.324666, 8.356771], [8.282847, 0.821211, 8.090811], [6.167732, 4.828324, 7.499334], [8.264079, 3.338975, 7.135535], [6.184854, 0.291592, 6.640376], [8.319922, 5.948775, 6.442577], [6.091483, 2.831543, 5.746999], [8.330215, 1.128263, 5.408347]]}}, {"cell": "Σ7(21-30) tilt boundary with one Mg", "site": "in place of one Ru, 0.1 Å from site 3, 9 neighbours at 2.45–2.78 Å and the next at 3.14", "energy_from_the_grain_eV": 0.005, "k_mesh": [4, 5, 2], "energy_eV": -514402.3305154002, "stress_GPa": [[-2.8068, -0.0121, -0.4314], [-0.0121, -1.888, 0.0319], [-0.4314, 0.0319, -0.7347]], "total_site_moment_bohr_magnetons": 0.0, "start_made_by": "relaxation in the learned potential PET-OMat", "start_angstrom": {"symbols": ["Ru", "Ru", "Ru", "Ru", "Ru", "Ru", "Ru", "Ru", "Ru", "Ru", "Ru", "Ru", "Ru", "Ru", "Ru", "Ru", "Ru", "Ru", "Ru", "Ru", "Ru", "Ru", "Ru", "Ru", "Ru", "Ru", "Ru", "Ru", "Ru", "Ru", "Ru", "Ru", "Ru", "Ru", "Ru", "Ru", "Ru", "Ru", "Ru", "Ru", "Ru", "Ru", "Ru", "Ru", "Ru", "Ru", "Ru", "Ru", "Ru", "Ru", "Ru", "Ru", "Ru", "Ru", "Ru", "Ru", "Ru", "Ru", "Ru", "Ru", "Ru", "Ru", "Ru", "Ru", "Ru", "Mg", "Ru", "Ru", "Ru", "Ru", "Ru", "Ru", "Ru", "Ru", "Ru", "Ru", "Ru", "Ru", "Ru", "Ru", "Ru", "Ru", "Ru", "Ru", "Ru", "Ru", "Ru", "Ru"], "cell": [[8.5232, 0.0, 0.0], [0.0, 7.153318, 0.0], [1.70464, 0.0, 19.963102]], "positions": [[2.78298, 2.478566, 15.392839], [4.810852, 0.780637, 15.719523], [2.786541, 4.811859, 16.428001], [4.903555, 3.318885, 16.627493], [2.714645, 0.272311, 17.115581], [4.882008, 5.933537, 17.455111], [2.735991, 2.795173, 18.074884], [4.865693, 1.292308, 18.33113], [2.754736, 5.394912, 18.953361], [4.874421, 3.849349, 19.216712], [2.737718, 0.773454, 19.823086], [3.169425, 6.396093, 0.163814], [1.037084, 3.329932, 0.762295], [3.149969, 1.78707, 1.024546], [1.034298, 5.876736, 1.662136], [3.165602, 4.376444, 1.908905], [1.033171, 1.251874, 2.526664], [3.192567, 6.907372, 2.841262], [1.03597, 3.853057, 3.360527], [3.131325, 2.350171, 3.580386], [1.135154, 6.405679, 4.265159], [3.138195, 4.70192, 4.597712], [1.883358, 6.05196, 14.590442], [4.118546, 4.351607, 14.258009], [1.885411, 1.230878, 13.55373], [4.026334, 6.890041, 13.353081], [1.954534, 3.840782, 12.868575], [4.049353, 2.349154, 12.521035], [1.932657, 6.36534, 11.907228], [4.0645, 4.860221, 11.648466], [1.914655, 1.808735, 11.028219], [4.056672, 0.259835, 10.759484], [1.936384, 4.341152, 10.161071], [4.057129, 2.815154, 9.858126], [1.931987, 6.897431, 9.258786], [4.073212, 5.351062, 8.98928], [1.930401, 2.294423, 8.371119], [4.057037, 0.790432, 8.111404], [1.947955, 4.804521, 7.507378], [4.038906, 3.321276, 7.141123], [1.965291, 0.280344, 6.662029], [4.092826, 5.92858, 6.446344], [1.83967, 2.82269, 5.766427], [4.062454, 1.142602, 5.436954], [7.045799, 2.477693, 15.390868], [9.074477, 0.781118, 15.721232], [7.048197, 4.811355, 16.426594], [9.165621, 3.32055, 16.630039], [6.975725, 0.271728, 17.111786], [9.144239, 5.933498, 17.453742], [6.998189, 2.79496, 18.072876], [9.128027, 1.292834, 18.33225], [7.015595, 5.395034, 18.948707], [9.138571, 3.8479, 19.228918], [6.993916, 0.774706, 19.818117], [7.432031, 6.40044, 0.15781], [5.288754, 3.332312, 0.754024], [7.41456, 1.783721, 1.021495], [5.304516, 5.867997, 1.658419], [7.432743, 4.36528, 1.879535], [5.275818, 1.254452, 2.495677], [7.447981, 6.959297, 2.828006], [5.240628, 3.84772, 3.343972], [7.367674, 2.337252, 3.579627], [5.299903, 6.426015, 4.228828], [7.36848, 4.816698, 4.616384], [6.144381, 6.05203, 14.588926], [8.379327, 4.352611, 14.259229], [6.145498, 1.230954, 13.551867], [8.287729, 6.890184, 13.353686], [6.215587, 3.840958, 12.864199], [8.311061, 2.349073, 12.523673], [6.19383, 6.364907, 11.905533], [8.326612, 4.860947, 11.651074], [6.175512, 1.807257, 11.025419], [8.316415, 0.263008, 10.762642], [6.192609, 4.339527, 10.158006], [8.316078, 2.814332, 9.862099], [6.19351, 6.89092, 9.250228], [8.335021, 5.34262, 9.002607], [6.183678, 2.288568, 8.367644], [8.314266, 0.792125, 8.105639], [6.20232, 4.804276, 7.490515], [8.29076, 3.327336, 7.186529], [6.209187, 0.255558, 6.644496], [8.401063, 5.964507, 6.511291], [6.15302, 2.720859, 5.717523], [8.368815, 1.122688, 5.424482]]}, "relaxed_by_dft_angstrom": {"symbols": ["Ru", "Ru", "Ru", "Ru", "Ru", "Ru", "Ru", "Ru", "Ru", "Ru", "Ru", "Ru", "Ru", "Ru", "Ru", "Ru", "Ru", "Ru", "Ru", "Ru", "Ru", "Ru", "Ru", "Ru", "Ru", "Ru", "Ru", "Ru", "Ru", "Ru", "Ru", "Ru", "Ru", "Ru", "Ru", "Ru", "Ru", "Ru", "Ru", "Ru", "Ru", "Ru", "Ru", "Ru", "Ru", "Ru", "Ru", "Ru", "Ru", "Ru", "Ru", "Ru", "Ru", "Ru", "Ru", "Ru", "Ru", "Ru", "Ru", "Ru", "Ru", "Ru", "Ru", "Ru", "Ru", "Mg", "Ru", "Ru", "Ru", "Ru", "Ru", "Ru", "Ru", "Ru", "Ru", "Ru", "Ru", "Ru", "Ru", "Ru", "Ru", "Ru", "Ru", "Ru", "Ru", "Ru", "Ru", "Ru"], "cell": [[8.5232, 0.0, 0.0], [0.0, 7.153318, 0.0], [1.70464, 0.0, 19.963102]], "positions": [[2.780175, 2.478188, 15.396226], [4.81209, 0.780651, 15.719914], [2.792874, 4.812354, 16.429241], [4.904577, 3.317849, 16.623958], [2.718573, 0.274781, 17.118683], [4.88539, 5.934421, 17.455315], [2.739134, 2.794687, 18.07683], [4.870471, 1.294182, 18.329568], [2.760615, 5.395722, 18.953655], [4.880407, 3.84883, 19.216792], [2.745596, 0.771267, 19.822303], [3.176929, 6.394689, 0.159922], [1.038982, 3.330806, 0.758475], [3.1534, 1.787006, 1.028733], [1.047432, 5.873387, 1.659921], [3.171722, 4.376014, 1.897916], [1.033371, 1.25044, 2.540331], [3.202418, 6.906213, 2.845494], [1.06669, 3.845505, 3.354294], [3.148741, 2.346657, 3.586026], [1.142758, 6.396274, 4.273001], [3.154427, 4.698283, 4.597915], [1.880712, 6.046793, 14.590621], [4.118783, 4.349379, 14.256884], [1.886218, 1.226651, 13.554473], [4.024105, 6.885272, 13.354385], [1.949177, 3.841573, 12.871696], [4.044159, 2.350469, 12.520163], [1.927328, 6.365224, 11.905178], [4.059559, 4.859954, 11.647906], [1.904972, 1.808663, 11.031261], [4.052902, 0.261646, 10.761233], [1.929188, 4.340578, 10.161496], [4.050845, 2.814648, 9.859832], [1.926102, 6.895012, 9.260475], [4.063455, 5.348966, 8.992771], [1.923436, 2.29682, 8.374421], [4.047723, 0.790493, 8.115249], [1.935264, 4.805026, 7.515294], [4.030348, 3.32699, 7.141386], [1.957933, 0.281705, 6.663797], [4.092689, 5.91874, 6.455717], [1.831715, 2.831931, 5.768863], [4.040688, 1.133463, 5.455185], [7.045938, 2.476049, 15.390762], [9.078033, 0.783911, 15.72081], [7.048449, 4.810633, 16.426552], [9.166928, 3.32106, 16.627631], [6.979679, 0.273538, 17.110194], [9.14788, 5.935157, 17.444567], [7.000766, 2.793944, 18.073005], [9.131575, 1.29581, 18.33224], [7.023236, 5.394725, 18.945538], [9.14272, 3.850285, 19.227464], [6.998096, 0.772941, 19.813842], [7.440366, 6.398845, 0.15694], [5.297604, 3.33018, 0.753351], [7.424147, 1.787388, 1.019812], [5.307127, 5.864008, 1.651983], [7.437959, 4.364344, 1.878703], [5.292436, 1.250109, 2.487229], [7.449189, 6.947471, 2.813167], [5.246555, 3.856583, 3.352316], [7.360143, 2.335319, 3.581629], [5.306696, 6.428017, 4.234952], [7.403583, 4.810048, 4.590544], [6.144698, 6.051181, 14.587492], [8.377652, 4.353846, 14.257903], [6.139286, 1.229944, 13.550345], [8.285428, 6.890891, 13.353531], [6.211834, 3.841285, 12.865558], [8.306859, 2.349499, 12.531263], [6.189944, 6.364758, 11.905391], [8.319174, 4.863357, 11.650357], [6.169569, 1.807186, 11.026446], [8.311516, 0.264068, 10.763217], [6.184273, 4.339664, 10.153932], [8.310458, 2.814137, 9.861633], [6.18401, 6.890919, 9.249911], [8.325432, 5.343229, 9.000274], [6.172853, 2.289245, 8.361607], [8.301989, 0.800004, 8.102134], [6.193723, 4.808602, 7.503045], [8.28568, 3.32325, 7.206659], [6.198614, 0.256283, 6.640301], [8.39294, 5.974308, 6.50238], [6.144352, 2.745172, 5.703651], [8.365437, 1.133967, 5.422593]]}}, {"cell": "clean (11-22) twin boundary", "k_mesh": [5, 5, 2], "energy_eV": -471251.61963105586, "stress_GPa": [[1.8758, 0.0, -0.0], [0.0, 1.0378, 0.0626], [-0.0, 0.0626, -0.0302]], "total_site_moment_bohr_magnetons": 0.0, "start_made_by": "relaxation in the learned potential PET-OMat", "start_angstrom": {"symbols": ["Ru", "Ru", "Ru", "Ru", "Ru", "Ru", "Ru", "Ru", "Ru", "Ru", "Ru", "Ru", "Ru", "Ru", "Ru", "Ru", "Ru", "Ru", "Ru", "Ru", "Ru", "Ru", "Ru", "Ru", "Ru", "Ru", "Ru", "Ru", "Ru", "Ru", "Ru", "Ru", "Ru", "Ru", "Ru", "Ru", "Ru", "Ru", "Ru", "Ru", "Ru", "Ru", "Ru", "Ru", "Ru", "Ru", "Ru", "Ru", "Ru", "Ru", "Ru", "Ru", "Ru", "Ru", "Ru", "Ru", "Ru", "Ru", "Ru", "Ru", "Ru", "Ru", "Ru", "Ru", "Ru", "Ru", "Ru", "Ru", "Ru", "Ru", "Ru", "Ru", "Ru", "Ru", "Ru", "Ru", "Ru", "Ru", "Ru", "Ru"], "cell": [[4.682946, 5.046903, -0.0], [-4.682946, 5.046903, -0.0], [0.0, -1.429956, 23.09771]], "positions": [[1.936356, 5.600171, 18.012226], [-1.932537, 3.076719, 18.012226], [-0.398132, -0.16113, 19.093845], [0.40195, 2.362321, 19.093845], [1.94678, 4.169196, 20.263036], [-1.942961, 1.645745, 20.263036], [-0.384989, 3.447389, 21.38852], [0.388808, 0.923937, 21.38852], [-2.73082, 2.715819, 22.542495], [2.734638, 5.239271, 22.542495], [-0.389347, 8.474634, 0.574299], [0.393165, 5.951182, 0.574299], [1.956483, 2.696162, 1.728274], [-1.952665, 5.219613, 1.728274], [-0.394693, 7.021257, 2.853759], [-4.284434, 4.497806, 2.853759], [-2.739604, 6.30468, 4.02295], [2.743423, 3.781229, 4.02295], [-0.405117, 5.590282, 5.104569], [0.408935, 8.113734, 5.104569], [-0.401537, 6.307587, 16.762403], [0.405355, 3.784136, 16.762403], [1.936608, 5.595296, 15.511534], [2.750156, 3.071845, 15.511534], [-0.398147, 4.881123, 14.43096], [0.401965, 2.357672, 14.43096], [1.9464, 4.161735, 13.259635], [-1.942581, 1.638284, 13.259635], [-0.386938, 3.440941, 12.138965], [0.390757, 5.964393, 12.138965], [1.954535, 2.702609, 10.977829], [2.73223, 5.22606, 10.977829], [-0.395073, 1.981815, 9.85716], [0.398891, 4.505266, 9.85716], [1.943326, 6.30933, 8.685835], [2.743438, 3.785878, 8.685835], [-0.404865, 5.595157, 7.605261], [0.408683, 3.071705, 7.605261], [1.939936, 4.882866, 6.354392], [-1.936118, 7.406317, 6.354392], [-2.74659, 5.600171, 18.012226], [2.750408, 3.076719, 18.012226], [-0.398132, 4.885773, 19.093845], [0.40195, 7.409224, 19.093845], [-2.736166, 4.169196, 20.263036], [-1.942961, 6.692647, 20.263036], [4.297956, 3.447389, 21.38852], [0.388808, 5.97084, 21.38852], [1.952126, 2.715819, 22.542495], [-1.948308, 5.239271, 22.542495], [-0.389347, 3.427731, 0.574299], [0.393165, 0.904279, 0.574299], [1.956483, 7.743064, 1.728274], [2.730281, 5.219613, 1.728274], [-0.394693, 1.974354, 2.853759], [0.398511, 4.497806, 2.853759], [1.943341, 6.30468, 4.02295], [-1.939523, 3.781229, 4.02295], [-0.405117, 0.54338, 5.104569], [0.408935, 3.066831, 5.104569], [-0.401537, 1.260684, 16.762403], [-4.277591, 3.784136, 16.762403], [-2.746338, 5.595296, 15.511534], [-1.93279, 3.071845, 15.511534], [-0.398147, -0.16578, 14.43096], [0.401965, 7.404574, 14.43096], [-2.736546, 4.161735, 13.259635], [-1.942581, 6.685187, 13.259635], [-0.386938, 8.487844, 12.138965], [0.390757, 0.91749, 12.138965], [-2.728411, 2.702609, 10.977829], [-1.950716, 5.22606, 10.977829], [-0.395073, 7.028718, 9.85716], [-4.284054, 4.505266, 9.85716], [-2.73962, 6.30933, 8.685835], [-1.939508, 3.785878, 8.685835], [-0.404865, 0.548254, 7.605261], [0.408683, 8.118608, 7.605261], [-2.743009, 4.882866, 6.354392], [-1.936118, 2.359414, 6.354392]]}, "relaxed_by_dft_angstrom": {"symbols": ["Ru", "Ru", "Ru", "Ru", "Ru", "Ru", "Ru", "Ru", "Ru", "Ru", "Ru", "Ru", "Ru", "Ru", "Ru", "Ru", "Ru", "Ru", "Ru", "Ru", "Ru", "Ru", "Ru", "Ru", "Ru", "Ru", "Ru", "Ru", "Ru", "Ru", "Ru", "Ru", "Ru", "Ru", "Ru", "Ru", "Ru", "Ru", "Ru", "Ru", "Ru", "Ru", "Ru", "Ru", "Ru", "Ru", "Ru", "Ru", "Ru", "Ru", "Ru", "Ru", "Ru", "Ru", "Ru", "Ru", "Ru", "Ru", "Ru", "Ru", "Ru", "Ru", "Ru", "Ru", "Ru", "Ru", "Ru", "Ru", "Ru", "Ru", "Ru", "Ru", "Ru", "Ru", "Ru", "Ru", "Ru", "Ru", "Ru", "Ru"], "cell": [[4.682946, 5.046903, 0.0], [-4.682946, 5.046903, 0.0], [0.0, -1.429956, 23.09771]], "positions": [[1.939258, 5.599033, 18.01309], [-1.93544, 3.075581, 18.01309], [-0.406529, -0.155664, 19.085657], [0.410347, 2.367787, 19.085657], [1.948109, 4.169616, 20.267463], [-1.94429, 1.646165, 20.267463], [-0.388038, 3.449269, 21.385978], [0.391856, 0.925818, 21.385978], [-2.73107, 2.711311, 22.546359], [2.734889, 5.234763, 22.546359], [-0.389597, 8.479142, 0.570435], [0.393416, 5.95569, 0.570435], [1.953435, 2.694281, 1.730817], [-1.949617, 5.217732, 1.730817], [-0.393364, 7.020837, 2.849332], [-4.285763, 4.497385, 2.849332], [-2.748002, 6.299214, 4.031138], [2.75182, 3.775763, 4.031138], [-0.402215, 5.59142, 5.103704], [0.406033, 8.114872, 5.103704], [-0.407131, 6.328487, 16.761617], [0.41095, 3.805036, 16.761617], [1.941139, 5.592477, 15.512982], [2.745625, 3.069026, 15.512982], [-0.407214, 4.881771, 14.439165], [0.411032, 2.35832, 14.439165], [1.949992, 4.158378, 13.253565], [-1.946174, 1.634926, 13.253565], [-0.389799, 3.446224, 12.144681], [0.393618, 5.969675, 12.144681], [1.951674, 2.697327, 10.972114], [2.735091, 5.220778, 10.972114], [-0.391481, 1.985172, 9.86323], [0.395299, 4.508624, 9.86323], [1.934259, 6.308682, 8.67763], [2.752505, 3.78523, 8.67763], [-0.400334, 5.597976, 7.603812], [0.404152, 3.074524, 7.603812], [1.934342, 4.861966, 6.355178], [-1.930523, 7.385417, 6.355178], [-2.743688, 5.599033, 18.01309], [2.747506, 3.075581, 18.01309], [-0.406529, 4.891239, 19.085657], [0.410347, 7.41469, 19.085657], [-2.734837, 4.169616, 20.267463], [-1.94429, 6.693068, 20.267463], [4.294908, 3.449269, 21.385978], [0.391856, 5.972721, 21.385978], [1.951876, 2.711311, 22.546359], [-1.948057, 5.234763, 22.546359], [-0.389597, 3.432239, 0.570435], [0.393416, 0.908787, 0.570435], [1.953435, 7.741184, 1.730817], [2.733329, 5.217732, 1.730817], [-0.393364, 1.973934, 2.849332], [0.397183, 4.497385, 2.849332], [1.934944, 6.299214, 4.031138], [-1.931126, 3.775763, 4.031138], [-0.402215, 0.544517, 5.103704], [0.406033, 3.067969, 5.103704], [-0.407131, 1.281584, 16.761617], [-4.271996, 3.805036, 16.761617], [-2.741807, 5.592477, 15.512982], [-1.937321, 3.069026, 15.512982], [-0.407214, -0.165132, 14.439165], [0.411032, 7.405223, 14.439165], [-2.732954, 4.158378, 13.253565], [-1.946174, 6.681829, 13.253565], [-0.389799, 8.493127, 12.144681], [0.393618, 0.922772, 12.144681], [-2.731272, 2.697327, 10.972114], [-1.947855, 5.220778, 10.972114], [-0.391481, 7.032075, 9.86323], [-4.287647, 4.508624, 9.86323], [-2.748687, 6.308682, 8.67763], [-1.930441, 3.78523, 8.67763], [-0.400334, 0.551073, 7.603812], [0.404152, 8.121427, 7.603812], [-2.748604, 4.861966, 6.355178], [-1.930523, 2.338514, 6.355178]]}}, {"cell": "(11-22) twin boundary with one Mg", "site": "in place of one Ru, 0.1 Å from site 3, with like sites only 2.65 Å apart, 12 neighbours at 2.65–2.79 Å and the next at 3.73", "energy_from_the_grain_eV": -0.389, "k_mesh": [5, 5, 2], "energy_eV": -467287.0006866144, "stress_GPa": [[1.0318, -0.1518, 0.0092], [-0.1518, 0.1544, 0.0691], [0.0092, 0.0691, -0.5924]], "total_site_moment_bohr_magnetons": 0.0, "start_made_by": "relaxation in the learned potential PET-OMat", "start_angstrom": {"symbols": ["Ru", "Ru", "Ru", "Ru", "Ru", "Ru", "Ru", "Ru", "Ru", "Ru", "Ru", "Ru", "Ru", "Ru", "Ru", "Ru", "Ru", "Ru", "Ru", "Ru", "Ru", "Ru", "Ru", "Ru", "Ru", "Ru", "Ru", "Ru", "Ru", "Ru", "Ru", "Ru", "Ru", "Ru", "Ru", "Ru", "Ru", "Ru", "Ru", "Ru", "Ru", "Ru", "Ru", "Ru", "Ru", "Ru", "Ru", "Ru", "Ru", "Ru", "Ru", "Ru", "Ru", "Ru", "Ru", "Ru", "Ru", "Ru", "Ru", "Ru", "Ru", "Mg", "Ru", "Ru", "Ru", "Ru", "Ru", "Ru", "Ru", "Ru", "Ru", "Ru", "Ru", "Ru", "Ru", "Ru", "Ru", "Ru", "Ru", "Ru"], "cell": [[4.682946, 5.046903, 0.0], [-4.682946, 5.046903, 0.0], [0.0, -1.429956, 23.09771]], "positions": [[1.946204, 5.606739, 18.022862], [-1.893338, 3.079446, 18.038737], [-0.412427, -0.135954, 19.118558], [0.41925, 2.360505, 19.089438], [1.949601, 4.175364, 20.279538], [-1.943714, 1.653552, 20.282923], [-0.384726, 3.453325, 21.400262], [0.398251, 0.932641, 21.405054], [-2.72813, 2.717991, 22.558577], [2.737454, 5.240443, 22.557918], [-0.386673, 8.483013, 0.581087], [0.397437, 5.959657, 0.580585], [1.956131, 2.698745, 1.739676], [-1.946566, 5.223058, 1.739246], [-0.390511, 7.025257, 2.856159], [-4.282923, 4.501509, 2.85696], [-2.745282, 6.30354, 4.03703], [2.754715, 3.780159, 4.037478], [-0.398413, 5.595496, 5.108782], [0.408356, 8.11864, 5.108744], [-0.423077, 6.25846, 16.765642], [0.420371, 3.801274, 16.765753], [1.949698, 5.598103, 15.513858], [2.704151, 3.057962, 15.521421], [-0.394152, 4.88872, 14.431976], [0.418625, 2.349403, 14.444605], [1.951279, 4.162515, 13.250979], [-1.946214, 1.6402, 13.247934], [-0.386441, 3.448592, 12.140106], [0.395051, 5.974714, 12.146555], [1.954405, 2.699558, 10.975025], [2.737669, 5.224988, 10.970984], [-0.388367, 1.988893, 9.862003], [0.399024, 4.510452, 9.863128], [1.936984, 6.311924, 8.680081], [2.755082, 3.788112, 8.679509], [-0.39716, 5.600984, 7.607413], [0.407244, 3.077437, 7.605578], [1.937519, 4.865356, 6.358461], [-1.92766, 7.387829, 6.359023], [-2.734957, 5.614474, 18.02835], [2.706221, 3.065275, 18.013053], [-0.393255, 4.899871, 19.102787], [0.421375, 7.39575, 19.130617], [-2.730522, 4.171493, 20.265491], [-1.939019, 6.700405, 20.281111], [4.296748, 3.457809, 21.402073], [0.393189, 5.979742, 21.394144], [1.954797, 2.7146, 22.552893], [-1.946646, 5.238716, 22.553349], [-0.3866, 3.437367, 0.581172], [0.396138, 0.912961, 0.580473], [1.956056, 7.746124, 1.738621], [2.73541, 5.222074, 1.738652], [-0.390884, 1.977961, 2.857041], [0.399902, 4.501003, 2.856806], [1.937571, 6.303356, 4.037492], [-1.928477, 3.7803, 4.037617], [-0.398687, 0.548484, 5.108402], [0.408217, 3.07182, 5.108781], [-0.393915, 1.310445, 16.766318], [-4.241732, 3.719669, 16.766338], [-2.733095, 5.608272, 15.506438], [-1.8966, 3.071515, 15.498006], [-0.412332, -0.147771, 14.41659], [0.421983, 7.383891, 14.404358], [-2.728699, 4.159065, 13.265417], [-1.941131, 6.686899, 13.248554], [-0.387814, 8.500473, 12.138365], [0.400081, 0.92783, 12.135955], [-2.728415, 2.702845, 10.969823], [-1.946542, 5.222894, 10.975306], [-0.38853, 7.034544, 9.862371], [-4.285141, 4.510476, 9.863188], [-2.746007, 6.311646, 8.678919], [-1.927118, 3.788868, 8.679059], [-0.397297, 0.553855, 7.606402], [0.407237, 8.124245, 7.605457], [-2.745451, 4.865329, 6.359176], [-1.927886, 2.340978, 6.358957]]}, "relaxed_by_dft_angstrom": {"symbols": ["Ru", "Ru", "Ru", "Ru", "Ru", "Ru", "Ru", "Ru", "Ru", "Ru", "Ru", "Ru", "Ru", "Ru", "Ru", "Ru", "Ru", "Ru", "Ru", "Ru", "Ru", "Ru", "Ru", "Ru", "Ru", "Ru", "Ru", "Ru", "Ru", "Ru", "Ru", "Ru", "Ru", "Ru", "Ru", "Ru", "Ru", "Ru", "Ru", "Ru", "Ru", "Ru", "Ru", "Ru", "Ru", "Ru", "Ru", "Ru", "Ru", "Ru", "Ru", "Ru", "Ru", "Ru", "Ru", "Ru", "Ru", "Ru", "Ru", "Ru", "Ru", "Mg", "Ru", "Ru", "Ru", "Ru", "Ru", "Ru", "Ru", "Ru", "Ru", "Ru", "Ru", "Ru", "Ru", "Ru", "Ru", "Ru", "Ru", "Ru"], "cell": [[4.682946, 5.046903, 0.0], [-4.682946, 5.046903, 0.0], [0.0, -1.429956, 23.09771]], "positions": [[1.953794, 5.606852, 18.014329], [-1.891285, 3.076461, 18.036268], [-0.409627, -0.134957, 19.119403], [0.417396, 2.35337, 19.075479], [1.949792, 4.17273, 20.275671], [-1.951544, 1.653738, 20.284279], [-0.385485, 3.450592, 21.398631], [0.399964, 0.92803, 21.406271], [-2.727587, 2.722263, 22.558759], [2.736783, 5.240644, 22.555339], [-0.38727, 8.483594, 0.583326], [0.39737, 5.961477, 0.583363], [1.954964, 2.700686, 1.737846], [-1.948576, 5.224896, 1.738594], [-0.39077, 7.026404, 2.855722], [-4.283877, 4.502125, 2.85719], [-2.746541, 6.301032, 4.034934], [2.752823, 3.77955, 4.037482], [-0.399881, 5.594992, 5.111351], [0.4072, 8.11894, 5.109003], [-0.422919, 6.259303, 16.766776], [0.413066, 3.808408, 16.766], [1.957324, 5.599092, 15.521419], [2.710383, 3.064958, 15.518687], [-0.390344, 4.884501, 14.431752], [0.419128, 2.344318, 14.459034], [1.951778, 4.159927, 13.253936], [-1.951883, 1.64029, 13.245876], [-0.387358, 3.44555, 12.142044], [0.394659, 5.970734, 12.154576], [1.953203, 2.696016, 10.977782], [2.736285, 5.226672, 10.972313], [-0.389881, 1.990459, 9.860834], [0.399832, 4.513458, 9.862208], [1.935718, 6.309744, 8.681912], [2.755897, 3.789893, 8.681238], [-0.399597, 5.600506, 7.607934], [0.405487, 3.077614, 7.606322], [1.937382, 4.86649, 6.358971], [-1.929771, 7.390187, 6.358963], [-2.726535, 5.613507, 18.033402], [2.710718, 3.072745, 18.016463], [-0.389857, 4.895549, 19.103157], [0.413759, 7.394929, 19.125414], [-2.730212, 4.164619, 20.261819], [-1.938224, 6.700268, 20.279894], [4.298613, 3.457963, 21.399696], [0.392341, 5.976085, 21.385053], [1.952217, 2.711386, 22.551176], [-1.948395, 5.243165, 22.551312], [-0.388018, 3.438469, 0.582757], [0.395983, 0.908865, 0.577301], [1.955286, 7.744131, 1.736215], [2.73622, 5.223718, 1.738465], [-0.390593, 1.979442, 2.856471], [0.398431, 4.501267, 2.857221], [1.936744, 6.30472, 4.037504], [-1.927981, 3.781849, 4.038364], [-0.401265, 0.549129, 5.108269], [0.408843, 3.071229, 5.108479], [-0.38102, 1.310999, 16.766894], [-4.250527, 3.725054, 16.767397], [-2.724353, 5.605929, 15.501378], [-1.892976, 3.068315, 15.497999], [-0.408978, -0.144269, 14.416032], [0.415784, 7.385354, 14.40995], [-2.728346, 4.152536, 13.268275], [-1.938881, 6.688446, 13.250146], [-0.385936, 8.499733, 12.140095], [0.401345, 0.923194, 12.133188], [-2.727996, 2.708719, 10.968906], [-1.947387, 5.229508, 10.97715], [-0.389112, 7.036522, 9.860856], [-4.285732, 4.509077, 9.866435], [-2.747004, 6.313428, 8.68004], [-1.929973, 3.789276, 8.680014], [-0.397963, 0.553731, 7.604517], [0.406896, 8.123928, 7.606524], [-2.745841, 4.866337, 6.360219], [-1.929208, 2.343761, 6.357303]]}}, {"cell": "(11-22) twin boundary with one Mg", "site": "in place of one Ru, 0.0 Å from site 1, with like sites only 2.50 Å apart, 11 neighbours at 2.56–2.78 Å and the next at 3.61", "energy_from_the_grain_eV": -0.188, "k_mesh": [5, 5, 2], "energy_eV": -467286.7985063609, "stress_GPa": [[1.3058, -0.084, -0.0797], [-0.084, 0.2981, 0.387], [-0.0797, 0.387, -0.7708]], "total_site_moment_bohr_magnetons": 0.0, "start_made_by": "relaxation in the learned potential PET-OMat", "start_angstrom": {"symbols": ["Ru", "Ru", "Ru", "Ru", "Ru", "Ru", "Ru", "Ru", "Ru", "Ru", "Ru", "Ru", "Ru", "Ru", "Ru", "Ru", "Ru", "Ru", "Ru", "Ru", "Ru", "Ru", "Ru", "Ru", "Ru", "Ru", "Ru", "Ru", "Ru", "Ru", "Ru", "Ru", "Ru", "Ru", "Ru", "Ru", "Ru", "Ru", "Ru", "Ru", "Ru", "Ru", "Ru", "Ru", "Ru", "Ru", "Ru", "Ru", "Ru", "Ru", "Ru", "Ru", "Ru", "Ru", "Ru", "Ru", "Ru", "Ru", "Ru", "Ru", "Ru", "Ru", "Ru", "Ru", "Ru", "Ru", "Ru", "Ru", "Ru", "Ru", "Ru", "Ru", "Ru", "Ru", "Ru", "Ru", "Mg", "Ru", "Ru", "Ru"], "cell": [[4.682946, 5.046903, 0.0], [-4.682946, 5.046903, 0.0], [0.0, -1.429956, 23.09771]], "positions": [[1.942413, 5.602641, 18.019662], [-1.930734, 3.079613, 18.018926], [-0.402846, -0.150948, 19.0911], [0.413992, 2.371877, 19.089738], [1.950982, 4.174962, 20.270886], [-1.941091, 1.652184, 20.270445], [-0.385985, 3.456465, 21.387792], [0.393981, 0.932376, 21.388468], [-2.728076, 2.718103, 22.547139], [2.737317, 5.241693, 22.547192], [-0.389271, 8.486767, 0.568286], [0.394519, 5.964067, 0.571251], [1.955093, 2.704675, 1.730127], [-1.948086, 5.227567, 1.730582], [-0.389472, 7.030528, 2.851739], [-4.281717, 4.500023, 2.835281], [-2.750747, 6.30453, 4.034751], [2.746172, 3.780824, 4.028474], [-0.406723, 5.606099, 5.102299], [0.407242, 8.136453, 5.115068], [-0.402302, 6.329063, 16.769709], [0.415659, 3.804116, 16.76857], [1.947307, 5.58746, 15.522091], [2.750596, 3.065373, 15.522222], [-0.402284, 4.878764, 14.44979], [0.41637, 2.35535, 14.45047], [1.95797, 4.153921, 13.262524], [-1.940078, 1.627671, 13.266534], [-0.379663, 3.437707, 12.150627], [0.399846, 5.962128, 12.157283], [1.955291, 2.68587, 10.987438], [2.74792, 5.217765, 10.969668], [-0.394941, 2.008857, 9.910339], [0.404355, 4.50595, 9.879292], [1.916713, 6.313317, 8.711492], [2.741874, 3.747011, 8.705112], [-0.404535, 5.590867, 7.615034], [0.396605, 3.113285, 7.589124], [1.913369, 4.868959, 6.317205], [-1.927942, 7.396851, 6.379445], [-2.74051, 5.602883, 18.01932], [2.752576, 3.079823, 18.019111], [-0.402939, 4.895656, 19.091444], [0.413643, 7.418346, 19.089644], [-2.732579, 4.175095, 20.270748], [-1.941452, 6.698588, 20.270783], [4.29701, 3.455264, 21.387699], [0.394682, 5.979148, 21.388291], [1.95314, 2.71859, 22.547982], [-1.946319, 5.241819, 22.546358], [-0.388318, 3.440898, 0.570067], [0.394978, 0.917183, 0.568228], [1.952283, 7.753484, 1.728238], [2.732603, 5.225414, 1.729115], [-0.387451, 1.979991, 2.845159], [0.397662, 4.50563, 2.848409], [1.934798, 6.306059, 4.037471], [-1.930997, 3.7821, 4.012335], [-0.39444, 0.547169, 5.046351], [0.393447, 3.079242, 5.108245], [-0.402419, 1.281629, 16.770896], [-4.266969, 3.804984, 16.76984], [-2.735023, 5.589666, 15.520911], [-1.931575, 3.065059, 15.52071], [-0.401389, -0.168543, 14.44916], [0.417367, 7.399908, 14.45202], [-2.726954, 4.152907, 13.266937], [-1.939435, 6.677589, 13.259487], [-0.386452, 8.485475, 12.166065], [0.400003, 0.91148, 12.162951], [-2.720964, 2.686617, 10.988704], [-1.941823, 5.210764, 10.989707], [-0.390153, 7.027556, 9.86256], [-4.280718, 4.470975, 9.898889], [-2.704148, 6.311398, 8.705788], [-1.928268, 3.780864, 8.680814], [-0.370613, 0.55108, 7.599785], [0.439548, 8.081246, 7.62458], [-2.723388, 4.87695, 6.33182], [-1.94064, 2.353381, 6.333765]]}, "relaxed_by_dft_angstrom": {"symbols": ["Ru", "Ru", "Ru", "Ru", "Ru", "Ru", "Ru", "Ru", "Ru", "Ru", "Ru", "Ru", "Ru", "Ru", "Ru", "Ru", "Ru", "Ru", "Ru", "Ru", "Ru", "Ru", "Ru", "Ru", "Ru", "Ru", "Ru", "Ru", "Ru", "Ru", "Ru", "Ru", "Ru", "Ru", "Ru", "Ru", "Ru", "Ru", "Ru", "Ru", "Ru", "Ru", "Ru", "Ru", "Ru", "Ru", "Ru", "Ru", "Ru", "Ru", "Ru", "Ru", "Ru", "Ru", "Ru", "Ru", "Ru", "Ru", "Ru", "Ru", "Ru", "Ru", "Ru", "Ru", "Ru", "Ru", "Ru", "Ru", "Ru", "Ru", "Ru", "Ru", "Ru", "Ru", "Ru", "Ru", "Mg", "Ru", "Ru", "Ru"], "cell": [[4.682946, 5.046903, 0.0], [-4.682946, 5.046903, 0.0], [0.0, -1.429956, 23.09771]], "positions": [[1.94414, 5.601514, 18.016924], [-1.930995, 3.079737, 18.020337], [-0.40328, -0.151846, 19.090502], [0.415314, 2.372512, 19.090842], [1.952997, 4.174943, 20.271012], [-1.943114, 1.652314, 20.269281], [-0.385268, 3.45739, 21.38612], [0.394768, 0.933156, 21.388522], [-2.72851, 2.72042, 22.547957], [2.737098, 5.243256, 22.548298], [-0.386532, 8.488825, 0.566584], [0.394682, 5.965963, 0.571932], [1.954719, 2.707264, 1.729316], [-1.945527, 5.231733, 1.729067], [-0.391958, 7.036415, 2.848935], [-4.281549, 4.502808, 2.838766], [-2.7436, 6.315561, 4.037446], [2.746893, 3.785031, 4.022572], [-0.40447, 5.603722, 5.102034], [0.406817, 8.134559, 5.11782], [-0.402381, 6.326628, 16.769791], [0.413869, 3.803039, 16.770581], [1.946921, 5.584842, 15.522041], [2.751654, 3.06264, 15.520751], [-0.402053, 4.872618, 14.453348], [0.415271, 2.353058, 14.451231], [1.956571, 4.148093, 13.265519], [-1.939404, 1.621421, 13.268494], [-0.378096, 3.438461, 12.13706], [0.399599, 5.957767, 12.156294], [1.95372, 2.681857, 10.991349], [2.743682, 5.223827, 10.971785], [-0.398674, 1.99756, 9.906425], [0.406635, 4.500143, 9.87337], [1.925024, 6.310204, 8.714152], [2.742269, 3.735917, 8.714166], [-0.399656, 5.581497, 7.605446], [0.395851, 3.106457, 7.576113], [1.933401, 4.878029, 6.325506], [-1.91853, 7.401556, 6.38376], [-2.740254, 5.601151, 18.01772], [2.751466, 3.078324, 18.017815], [-0.403453, 4.893826, 19.093574], [0.413983, 7.416533, 19.089402], [-2.732087, 4.176351, 20.271582], [-1.942445, 6.698319, 20.270532], [4.297963, 3.455395, 21.387057], [0.396047, 5.979217, 21.389293], [1.952093, 2.719893, 22.548535], [-1.945028, 5.242832, 22.545767], [-0.387821, 3.438786, 0.566113], [0.394535, 0.920124, 0.570689], [1.952998, 7.762788, 1.732496], [2.733428, 5.224387, 1.729341], [-0.386404, 1.981401, 2.849621], [0.39827, 4.510332, 2.847618], [1.933708, 6.312253, 4.039646], [-1.930547, 3.785979, 4.013342], [-0.400707, 0.550626, 5.039793], [0.393159, 3.089554, 5.110976], [-0.401771, 1.279975, 16.771563], [-4.267881, 3.801158, 16.772709], [-2.73661, 5.587317, 15.520089], [-1.932107, 3.064725, 15.51988], [-0.402387, -0.163353, 14.446673], [0.41573, 7.399216, 14.45499], [-2.728672, 4.151546, 13.2679], [-1.939938, 6.681033, 13.256797], [-0.386883, 8.479129, 12.169221], [0.399324, 0.904727, 12.16409], [-2.720672, 2.679673, 10.994217], [-1.945453, 5.207158, 10.990102], [-0.392016, 7.029399, 9.855462], [-4.283397, 4.469412, 9.895883], [-2.701424, 6.315941, 8.715243], [-1.936935, 3.793233, 8.67406], [-0.377229, 0.537211, 7.598427], [0.439951, 8.070276, 7.630981], [-2.738433, 4.884701, 6.325393], [-1.943498, 2.372709, 6.33752]]}}, {"cell": "(11-22) twin boundary with one Mg", "site": "in place of one Ru, 0.0 Å from site 2, with like sites only 2.65 Å apart, 12 neighbours at 2.67–2.76 Å and the next at 3.72", "energy_from_the_grain_eV": -0.139, "k_mesh": [5, 5, 2], "energy_eV": -467286.74848120805, "stress_GPa": [[1.309, 0.0112, -0.0607], [0.0112, 0.2493, 0.2607], [-0.0607, 0.2607, -0.8334]], "total_site_moment_bohr_magnetons": 0.0, "start_made_by": "relaxation in the learned potential PET-OMat", "start_angstrom": {"symbols": ["Ru", "Ru", "Ru", "Ru", "Ru", "Ru", "Ru", "Ru", "Ru", "Ru", "Ru", "Ru", "Ru", "Ru", "Ru", "Ru", "Ru", "Ru", "Ru", "Ru", "Ru", "Ru", "Ru", "Ru", "Ru", "Ru", "Ru", "Ru", "Ru", "Ru", "Ru", "Ru", "Ru", "Ru", "Ru", "Ru", "Ru", "Ru", "Ru", "Ru", "Ru", "Ru", "Ru", "Ru", "Ru", "Ru", "Ru", "Ru", "Ru", "Ru", "Ru", "Ru", "Ru", "Ru", "Ru", "Ru", "Ru", "Ru", "Ru", "Ru", "Ru", "Ru", "Ru", "Ru", "Mg", "Ru", "Ru", "Ru", "Ru", "Ru", "Ru", "Ru", "Ru", "Ru", "Ru", "Ru", "Ru", "Ru", "Ru", "Ru"], "cell": [[4.682946, 5.046903, 0.0], [-4.682946, 5.046903, 0.0], [0.0, -1.429956, 23.09771]], "positions": [[1.955719, 5.599375, 18.020627], [-1.928403, 3.086492, 18.026512], [-0.402411, -0.154619, 19.106428], [0.411508, 2.368514, 19.102801], [1.95277, 4.170098, 20.276836], [-1.9383, 1.652534, 20.277687], [-0.38196, 3.451639, 21.398023], [0.397109, 0.926831, 21.398665], [-2.725646, 2.713433, 22.554998], [2.74064, 5.236898, 22.554449], [-0.384126, 8.481555, 0.578791], [0.398674, 5.957476, 0.578938], [1.958218, 2.697362, 1.737132], [-1.944756, 5.220602, 1.737079], [-0.388949, 7.023693, 2.854664], [-4.280793, 4.499996, 2.853825], [-2.743769, 6.302605, 4.034737], [2.756119, 3.779321, 4.034383], [-0.39676, 5.595111, 5.105134], [0.410391, 8.118163, 5.105635], [-0.411607, 6.326485, 16.749168], [0.405016, 3.798293, 16.776818], [1.898252, 5.607525, 15.548118], [2.71241, 3.011572, 15.528512], [-0.408185, 4.884837, 14.435962], [0.429658, 2.400035, 14.423689], [1.935435, 4.150319, 13.234983], [-1.965199, 1.663544, 13.229362], [-0.391884, 3.444813, 12.155815], [0.394386, 5.971162, 12.138814], [1.958608, 2.707139, 10.963108], [2.739194, 5.222195, 10.980496], [-0.392301, 1.991498, 9.849354], [0.397573, 4.513184, 9.860987], [1.939193, 6.313449, 8.676435], [2.756119, 3.791394, 8.673321], [-0.396679, 5.601791, 7.603293], [0.408345, 3.079857, 7.600649], [1.9385, 4.866404, 6.354879], [-1.925997, 7.388095, 6.35696], [-2.748956, 5.605241, 18.030338], [2.771506, 3.080818, 18.016439], [-0.398825, 4.889838, 19.106955], [0.416255, 7.414589, 19.097748], [-2.72872, 4.173986, 20.278344], [-1.936911, 6.695053, 20.276376], [4.300335, 3.44885, 21.400922], [0.398591, 5.973273, 21.399253], [1.957308, 2.713912, 22.554454], [-1.942808, 5.238158, 22.555397], [-0.384741, 3.434202, 0.579354], [0.399053, 0.911028, 0.579175], [1.958397, 7.743913, 1.737226], [2.738338, 5.220358, 1.737282], [-0.388596, 1.976894, 2.854209], [0.402028, 4.500502, 2.853657], [1.939453, 6.302716, 4.034314], [-1.926454, 3.779384, 4.034773], [-0.397148, 0.547965, 5.104067], [0.409605, 3.071473, 5.105528], [-0.396767, 1.289725, 16.82964], [-4.244064, 3.768569, 16.823177], [-2.699243, 5.570315, 15.540396], [-1.928227, 3.05446, 15.499022], [-0.405736, -0.160662, 14.471811], [0.404547, 7.369261, 14.460634], [-2.706898, 4.16189, 13.241403], [-1.951932, 6.679873, 13.255555], [-0.397849, 8.478086, 12.109674], [0.398456, 0.953942, 12.111254], [-2.732548, 2.704187, 10.961154], [-1.94518, 5.22604, 10.963612], [-0.385846, 7.041113, 9.864396], [-4.283976, 4.516568, 9.853557], [-2.745888, 6.313674, 8.67218], [-1.926402, 3.788307, 8.679314], [-0.396483, 0.554638, 7.601459], [0.407902, 8.124723, 7.601259], [-2.743834, 4.865498, 6.355548], [-1.926965, 2.341113, 6.354628]]}, "relaxed_by_dft_angstrom": {"symbols": ["Ru", "Ru", "Ru", "Ru", "Ru", "Ru", "Ru", "Ru", "Ru", "Ru", "Ru", "Ru", "Ru", "Ru", "Ru", "Ru", "Ru", "Ru", "Ru", "Ru", "Ru", "Ru", "Ru", "Ru", "Ru", "Ru", "Ru", "Ru", "Ru", "Ru", "Ru", "Ru", "Ru", "Ru", "Ru", "Ru", "Ru", "Ru", "Ru", "Ru", "Ru", "Ru", "Ru", "Ru", "Ru", "Ru", "Ru", "Ru", "Ru", "Ru", "Ru", "Ru", "Ru", "Ru", "Ru", "Ru", "Ru", "Ru", "Ru", "Ru", "Ru", "Ru", "Ru", "Ru", "Mg", "Ru", "Ru", "Ru", "Ru", "Ru", "Ru", "Ru", "Ru", "Ru", "Ru", "Ru", "Ru", "Ru", "Ru", "Ru"], "cell": [[4.682946, 5.046903, 0.0], [-4.682946, 5.046903, 0.0], [0.0, -1.429956, 23.09771]], "positions": [[1.962727, 5.594528, 18.022548], [-1.928667, 3.080211, 18.029003], [-0.40193, -0.161686, 19.099878], [0.408991, 2.363674, 19.090564], [1.951478, 4.162112, 20.27629], [-1.939957, 1.646016, 20.283059], [-0.381328, 3.450879, 21.395194], [0.399207, 0.923502, 21.394355], [-2.725879, 2.710126, 22.553869], [2.741044, 5.236143, 22.554537], [-0.383311, 8.479599, 0.576667], [0.39937, 5.956549, 0.578364], [1.958046, 2.696248, 1.737424], [-1.944458, 5.219277, 1.737194], [-0.38745, 7.024279, 2.856177], [-4.281169, 4.500607, 2.852877], [-2.743283, 6.302294, 4.035167], [2.75658, 3.778555, 4.031962], [-0.39631, 5.596353, 5.106179], [0.410975, 8.120355, 5.106543], [-0.410238, 6.327219, 16.751411], [0.412629, 3.797649, 16.772849], [1.902084, 5.620615, 15.55015], [2.716805, 3.012752, 15.524885], [-0.408039, 4.881687, 14.439685], [0.422041, 2.396143, 14.418872], [1.943259, 4.159321, 13.244887], [-1.955797, 1.67098, 13.229064], [-0.387973, 3.437985, 12.159772], [0.395925, 5.972293, 12.138464], [1.95576, 2.717669, 10.962594], [2.740219, 5.215946, 10.985306], [-0.39533, 1.995502, 9.847496], [0.396092, 4.518087, 9.86141], [1.937831, 6.319145, 8.678152], [2.754402, 3.798624, 8.671376], [-0.401349, 5.605411, 7.604862], [0.407557, 3.082736, 7.599205], [1.939244, 4.867535, 6.353645], [-1.926265, 7.38943, 6.358306], [-2.746039, 5.596292, 18.026707], [2.765875, 3.069631, 18.023073], [-0.398669, 4.888267, 19.112484], [0.418213, 7.412981, 19.09474], [-2.72504, 4.167195, 20.280779], [-1.935634, 6.688145, 20.277327], [4.300713, 3.450373, 21.401277], [0.400184, 5.969296, 21.398403], [1.958861, 2.712075, 22.553868], [-1.942716, 5.236873, 22.55678], [-0.38374, 3.433142, 0.579553], [0.399604, 0.909387, 0.578236], [1.958106, 7.743554, 1.737742], [2.738217, 5.218434, 1.738046], [-0.387659, 1.977129, 2.853287], [0.401683, 4.50037, 2.85378], [1.939288, 6.301942, 4.035058], [-1.925542, 3.77969, 4.034751], [-0.399357, 0.547233, 5.10281], [0.408855, 3.071492, 5.106036], [-0.387131, 1.28813, 16.814044], [-4.260895, 3.770477, 16.818588], [-2.713392, 5.581754, 15.536267], [-1.936237, 3.06567, 15.50954], [-0.395911, -0.158476, 14.461493], [0.401226, 7.373208, 14.467391], [-2.717442, 4.166558, 13.241944], [-1.954545, 6.677023, 13.257571], [-0.390826, 8.480463, 12.113546], [0.394491, 0.955339, 12.108871], [-2.73068, 2.708971, 10.958486], [-1.946429, 5.229972, 10.967561], [-0.385973, 7.037158, 9.874169], [-4.284832, 4.521521, 9.850777], [-2.746521, 6.314923, 8.670502], [-1.924371, 3.781138, 8.684167], [-0.39536, 0.551803, 7.601067], [0.404592, 8.126656, 7.599223], [-2.743361, 4.868053, 6.357589], [-1.928249, 2.343954, 6.355774]]}}, {"cell": "clean Σ7(0001) twist boundary", "k_mesh": [5, 5, 1], "energy_eV": -494812.4085025816, "stress_GPa": [[0.6578, 0.0154, 0.0758], [0.0154, 0.58, 0.4806], [0.0758, 0.4806, -0.583]], "total_site_moment_bohr_magnetons": 0.0, "start_made_by": "relaxation in the learned potential PET-OMat", "start_angstrom": {"symbols": ["Ru", "Ru", "Ru", "Ru", "Ru", "Ru", "Ru", "Ru", "Ru", "Ru", "Ru", "Ru", "Ru", "Ru", "Ru", "Ru", "Ru", "Ru", "Ru", "Ru", "Ru", "Ru", "Ru", "Ru", "Ru", "Ru", "Ru", "Ru", "Ru", "Ru", "Ru", "Ru", "Ru", "Ru", "Ru", "Ru", "Ru", "Ru", "Ru", "Ru", "Ru", "Ru", "Ru", "Ru", "Ru", "Ru", "Ru", "Ru", "Ru", "Ru", "Ru", "Ru", "Ru", "Ru", "Ru", "Ru", "Ru", "Ru", "Ru", "Ru", "Ru", "Ru", "Ru", "Ru", "Ru", "Ru", "Ru", "Ru", "Ru", "Ru", "Ru", "Ru", "Ru", "Ru", "Ru", "Ru", "Ru", "Ru", "Ru", "Ru", "Ru", "Ru", "Ru", "Ru"], "cell": [[6.75925, 2.341473, 0.0], [1.35185, 7.024419, 0.0], [0.225308, 2.809767, 25.827049]], "positions": [[0.902868, 3.211576, 22.634739], [6.273424, 4.771866, 20.570507], [2.272997, 5.568204, 22.641307], [0.995891, 4.755861, 20.528429], [3.634771, 7.895809, 22.659712], [2.262351, 7.191777, 20.583], [4.953037, 10.230827, 22.644286], [3.587868, 9.466134, 20.482817], [4.951775, 5.563034, 22.679891], [3.578474, 4.743721, 20.551294], [6.321469, 7.865378, 22.657082], [4.992962, 7.099325, 20.512741], [7.659033, 10.244788, 22.645814], [6.302421, 9.418321, 20.603267], [0.686711, 0.401295, 1.081702], [7.665914, 11.79725, 24.779835], [2.037118, 2.747386, 1.080806], [0.915997, 4.772589, 24.774962], [3.38613, 5.085299, 1.077103], [2.259016, 7.119687, 24.779676], [4.741876, 7.427949, 1.081066], [3.609691, 9.457248, 24.762253], [4.742724, 2.742212, 1.099537], [3.611227, 4.769961, 24.778631], [6.094287, 5.078427, 1.082655], [4.96678, 7.113478, 24.78574], [7.437415, 7.425723, 1.085965], [6.316775, 9.451075, 24.780367], [2.073836, 7.429092, 5.292091], [7.447708, 8.988986, 3.225661], [2.058842, 2.777042, 5.256673], [0.695641, 1.953935, 3.215358], [3.355308, 5.101786, 5.345286], [2.030174, 4.332796, 3.208727], [4.771797, 7.448068, 5.310386], [3.399852, 6.637977, 3.18046], [4.764372, 2.740607, 5.386003], [3.401707, 1.964692, 3.215275], [6.095573, 5.000514, 5.281654], [4.718445, 4.304192, 3.206577], [7.356886, 7.44464, 5.325313], [6.078654, 6.628881, 3.219114], [1.527866, 5.028132, 16.110754], [6.664718, 7.181141, 18.223745], [4.035603, 4.066397, 16.116173], [2.498455, 3.848061, 18.25843], [7.931295, 10.066205, 16.132493], [6.378504, 9.893301, 18.171444], [3.668701, 6.715937, 16.137154], [2.118374, 6.446765, 18.192878], [6.184978, 5.710265, 16.138042], [4.672639, 5.524188, 18.300774], [3.288831, 9.412189, 16.096887], [0.430285, 2.116533, 18.216664], [5.777623, 8.407314, 16.131516], [4.251338, 8.155354, 18.227038], [1.547048, 5.052375, 11.862162], [6.749485, 7.171768, 13.999498], [4.0543, 4.053639, 11.860983], [2.508498, 3.827598, 13.985798], [7.913766, 10.072383, 11.869683], [6.371462, 9.851587, 13.999765], [3.662779, 6.722991, 11.852136], [2.12053, 6.497933, 13.99763], [6.176185, 5.726581, 11.863688], [4.634583, 5.501326, 14.008517], [1.924368, 2.37216, 11.861516], [0.383234, 2.151433, 13.992624], [5.788143, 8.395804, 11.874574], [4.242523, 8.169536, 14.001038], [1.635983, 5.043784, 7.643166], [6.769664, 7.19568, 9.746989], [4.04586, 4.058929, 7.639888], [2.518893, 3.815795, 9.731402], [7.87046, 10.105978, 7.635613], [5.010824, 2.811502, 9.765272], [3.630803, 6.701983, 7.554616], [2.112703, 6.516207, 9.725546], [6.170389, 5.782035, 7.66414], [4.627182, 5.50647, 9.725727], [1.912656, 2.330351, 7.690208], [0.361871, 2.15711, 9.729363], [5.796156, 8.373907, 7.608014], [4.259148, 8.157594, 9.742872]]}, "relaxed_by_dft_angstrom": {"symbols": ["Ru", "Ru", "Ru", "Ru", "Ru", "Ru", "Ru", "Ru", "Ru", "Ru", "Ru", "Ru", "Ru", "Ru", "Ru", "Ru", "Ru", "Ru", "Ru", "Ru", "Ru", "Ru", "Ru", "Ru", "Ru", "Ru", "Ru", "Ru", "Ru", "Ru", "Ru", "Ru", "Ru", "Ru", "Ru", "Ru", "Ru", "Ru", "Ru", "Ru", "Ru", "Ru", "Ru", "Ru", "Ru", "Ru", "Ru", "Ru", "Ru", "Ru", "Ru", "Ru", "Ru", "Ru", "Ru", "Ru", "Ru", "Ru", "Ru", "Ru", "Ru", "Ru", "Ru", "Ru", "Ru", "Ru", "Ru", "Ru", "Ru", "Ru", "Ru", "Ru", "Ru", "Ru", "Ru", "Ru", "Ru", "Ru", "Ru", "Ru", "Ru", "Ru", "Ru", "Ru"], "cell": [[6.75925, 2.341473, 0.0], [1.35185, 7.024419, 0.0], [0.225308, 2.809767, 25.827049]], "positions": [[0.908792, 3.205476, 22.630252], [6.289533, 4.764894, 20.567296], [2.272858, 5.557547, 22.635755], [0.986373, 4.737231, 20.539075], [3.629604, 7.889319, 22.662644], [2.272736, 7.161603, 20.574546], [4.957556, 10.221301, 22.638516], [3.597254, 9.46409, 20.501941], [4.958827, 5.553173, 22.67764], [3.583399, 4.739599, 20.54551], [6.322589, 7.866634, 22.65319], [4.987436, 7.086538, 20.51908], [7.662405, 10.235023, 22.640287], [6.300674, 9.409823, 20.586335], [0.688528, 0.401273, 1.095444], [7.66629, 11.79822, 24.766783], [2.039298, 2.750667, 1.087625], [0.918363, 4.769259, 24.771678], [3.388663, 5.08893, 1.098839], [2.262864, 7.117142, 24.771539], [4.740085, 7.43395, 1.097937], [3.609862, 9.453592, 24.751876], [4.745325, 2.746498, 1.110454], [3.615456, 4.765013, 24.762643], [6.093595, 5.081548, 1.091955], [4.967098, 7.110065, 24.763826], [7.437149, 7.429977, 1.088748], [6.317033, 9.448626, 24.774463], [2.062757, 7.436791, 5.297872], [7.445714, 8.995305, 3.231039], [2.064392, 2.788939, 5.275507], [0.695929, 1.963811, 3.220875], [3.366294, 5.114991, 5.339251], [2.032436, 4.332841, 3.21257], [4.76922, 7.453279, 5.315918], [3.395908, 6.647746, 3.182224], [4.759841, 2.743291, 5.36512], [3.399234, 1.97564, 3.221279], [6.088373, 5.031912, 5.288662], [4.727035, 4.310366, 3.203161], [7.369325, 7.462649, 5.316503], [6.082201, 6.64078, 3.224191], [1.530126, 5.043136, 16.115482], [6.673588, 7.184978, 18.225622], [4.039669, 4.070057, 16.118487], [2.489797, 3.851593, 18.252466], [7.925754, 10.073951, 16.134712], [6.375124, 9.906801, 18.189666], [3.66809, 6.725406, 16.140739], [2.125283, 6.468551, 18.201953], [6.18271, 5.722132, 16.143165], [4.661313, 5.544233, 18.273199], [3.285354, 9.416169, 16.100107], [0.416734, 2.141605, 18.21412], [5.780229, 8.416187, 16.133762], [4.257736, 8.169572, 18.232619], [1.549224, 5.049625, 11.85374], [6.744457, 7.173854, 14.006943], [4.054473, 4.050647, 11.844917], [2.507241, 3.82872, 14.003605], [7.910844, 10.067573, 11.860994], [6.368734, 9.854477, 14.011397], [3.661501, 6.720672, 11.840802], [2.120823, 6.497823, 14.005657], [6.172593, 5.725614, 11.855891], [4.633011, 5.502563, 14.019895], [1.923936, 2.368489, 11.849815], [0.383732, 2.155296, 13.99988], [5.786143, 8.393932, 11.855855], [4.23963, 8.171379, 14.016644], [1.622238, 5.03875, 7.640122], [6.764555, 7.179211, 9.741753], [4.036976, 4.044691, 7.632622], [2.513121, 3.805672, 9.728886], [7.878681, 10.081303, 7.640669], [5.010843, 2.807336, 9.762901], [3.637635, 6.68282, 7.584277], [2.112224, 6.502581, 9.719521], [6.159208, 5.759993, 7.656279], [4.624528, 5.495915, 9.721134], [1.912095, 2.314523, 7.671173], [0.364678, 2.149043, 9.725783], [5.803502, 8.370088, 7.613211], [4.252063, 8.153317, 9.739669]]}}, {"cell": "Σ7(0001) twist boundary with one Mg", "site": "in place of one Ru, 0.2 Å from site 8, 12 neighbours at 2.51–3.07 Å and the next at 3.53", "energy_from_the_grain_eV": -0.757, "k_mesh": [5, 5, 1], "energy_eV": -490848.15696560376, "stress_GPa": [[0.0353, -0.0453, -0.204], [-0.0453, -0.2261, 0.0618], [-0.204, 0.0618, -1.2095]], "total_site_moment_bohr_magnetons": 0.0, "start_made_by": "relaxation in the learned potential PET-OMat", "start_angstrom": {"symbols": ["Ru", "Ru", "Ru", "Ru", "Ru", "Ru", "Ru", "Ru", "Ru", "Ru", "Ru", "Ru", "Ru", "Ru", "Ru", "Ru", "Ru", "Ru", "Ru", "Ru", "Ru", "Ru", "Ru", "Ru", "Ru", "Ru", "Ru", "Ru", "Ru", "Ru", "Ru", "Ru", "Ru", "Ru", "Ru", "Ru", "Ru", "Ru", "Mg", "Ru", "Ru", "Ru", "Ru", "Ru", "Ru", "Ru", "Ru", "Ru", "Ru", "Ru", "Ru", "Ru", "Ru", "Ru", "Ru", "Ru", "Ru", "Ru", "Ru", "Ru", "Ru", "Ru", "Ru", "Ru", "Ru", "Ru", "Ru", "Ru", "Ru", "Ru", "Ru", "Ru", "Ru", "Ru", "Ru", "Ru", "Ru", "Ru", "Ru", "Ru", "Ru", "Ru", "Ru", "Ru"], "cell": [[6.75925, 2.341473, 0.0], [1.35185, 7.024419, 0.0], [0.225308, 2.809767, 25.827049]], "positions": [[0.825422, 3.234424, 22.635148], [6.221603, 4.79387, 20.561668], [2.187847, 5.595338, 22.641983], [0.892019, 4.771242, 20.572027], [3.535569, 7.922404, 22.651298], [2.165997, 7.209634, 20.568458], [4.864067, 10.26565, 22.643392], [3.512719, 9.475833, 20.483683], [4.872419, 5.580708, 22.678802], [3.502707, 4.799036, 20.538587], [6.23496, 7.903044, 22.643323], [4.90407, 7.113452, 20.537875], [7.565182, 10.271263, 22.641938], [6.184937, 9.445328, 20.586154], [0.603555, 0.428634, 1.091548], [7.580121, 11.835743, 24.767491], [1.947264, 2.783168, 1.076109], [0.826154, 4.803843, 24.772017], [3.290139, 5.122289, 1.090533], [2.168296, 7.151483, 24.770358], [4.645692, 7.469495, 1.090721], [3.523288, 9.484534, 24.752309], [4.657437, 2.775513, 1.092319], [3.525864, 4.800741, 24.76204], [6.006121, 5.117809, 1.099874], [4.879243, 7.146325, 24.75878], [7.34877, 7.474293, 1.084373], [6.225018, 9.480889, 24.771867], [1.995044, 7.397641, 5.325291], [7.360647, 9.04459, 3.244361], [2.002538, 2.816199, 5.280888], [0.607911, 1.987823, 3.193421], [3.20422, 5.139589, 5.357999], [1.926994, 4.354745, 3.195898], [4.656, 7.541292, 5.339495], [3.321242, 6.662438, 3.188922], [4.606871, 2.696929, 5.326191], [3.301503, 2.014728, 3.206887], [5.930022, 5.057588, 5.377848], [4.631163, 4.343001, 3.145556], [7.318303, 7.511887, 5.34559], [5.995826, 6.695456, 3.186161], [1.625056, 5.014147, 16.136879], [6.765694, 7.145776, 18.216417], [4.142834, 4.035873, 16.133453], [2.590383, 3.819323, 18.237652], [8.032294, 10.042073, 16.140648], [6.488923, 9.875265, 18.197361], [3.767651, 6.700448, 16.146108], [2.24958, 6.416931, 18.223231], [6.274911, 5.685071, 16.144012], [4.73469, 5.504496, 18.290969], [3.372155, 9.381943, 16.104146], [0.496777, 2.113386, 18.24073], [5.877956, 8.387953, 16.139353], [4.352926, 8.167739, 18.225602], [1.649894, 5.019896, 11.862097], [6.84319, 7.143186, 14.016377], [4.150518, 4.020709, 11.855525], [2.604633, 3.798268, 14.018801], [8.006939, 10.03503, 11.872081], [6.467527, 9.822815, 14.022143], [3.756894, 6.689847, 11.854887], [2.218572, 6.464323, 14.016074], [6.269585, 5.691616, 11.871748], [4.727187, 5.470934, 14.032045], [2.024237, 2.337671, 11.862704], [0.480159, 2.123798, 14.008201], [5.883277, 8.366912, 11.868883], [4.337169, 8.142186, 14.024053], [1.690612, 5.009794, 7.648116], [6.856876, 7.15329, 9.781461], [4.127883, 4.033916, 7.613803], [2.611861, 3.77626, 9.736909], [7.957576, 10.065974, 7.659423], [5.098757, 2.777991, 9.770542], [3.754643, 6.62265, 7.623471], [2.20834, 6.472028, 9.722565], [6.310554, 5.750836, 7.737081], [4.718011, 5.462842, 9.738692], [2.011158, 2.283929, 7.676703], [0.475537, 2.109907, 9.749479], [5.911333, 8.350812, 7.607564], [4.351691, 8.1236, 9.754928]]}, "relaxed_by_dft_angstrom": {"symbols": ["Ru", "Ru", "Ru", "Ru", "Ru", "Ru", "Ru", "Ru", "Ru", "Ru", "Ru", "Ru", "Ru", "Ru", "Ru", "Ru", "Ru", "Ru", "Ru", "Ru", "Ru", "Ru", "Ru", "Ru", "Ru", "Ru", "Ru", "Ru", "Ru", "Ru", "Ru", "Ru", "Ru", "Ru", "Ru", "Ru", "Ru", "Ru", "Mg", "Ru", "Ru", "Ru", "Ru", "Ru", "Ru", "Ru", "Ru", "Ru", "Ru", "Ru", "Ru", "Ru", "Ru", "Ru", "Ru", "Ru", "Ru", "Ru", "Ru", "Ru", "Ru", "Ru", "Ru", "Ru", "Ru", "Ru", "Ru", "Ru", "Ru", "Ru", "Ru", "Ru", "Ru", "Ru", "Ru", "Ru", "Ru", "Ru", "Ru", "Ru", "Ru", "Ru", "Ru", "Ru"], "cell": [[6.75925, 2.341473, 0.0], [1.35185, 7.024419, 0.0], [0.225308, 2.809767, 25.827049]], "positions": [[0.827254, 3.229663, 22.631845], [6.218965, 4.788076, 20.561671], [2.188831, 5.588716, 22.634486], [0.912554, 4.760714, 20.54892], [3.541813, 7.916572, 22.647914], [2.177741, 7.203026, 20.573234], [4.871545, 10.255952, 22.63934], [3.509289, 9.473007, 20.496841], [4.877373, 5.579408, 22.678467], [3.514307, 4.786742, 20.5521], [6.239983, 7.895369, 22.654484], [4.911754, 7.110626, 20.525736], [7.56927, 10.265501, 22.637949], [6.194653, 9.433469, 20.581827], [0.604783, 0.417929, 1.090879], [7.582036, 11.825948, 24.7742], [1.946937, 2.77458, 1.067941], [0.829333, 4.795479, 24.769686], [3.282416, 5.11009, 1.088384], [2.1691, 7.14792, 24.773692], [4.641191, 7.4592, 1.089976], [3.52337, 9.47701, 24.759721], [4.652054, 2.760077, 1.094493], [3.526815, 4.792862, 24.760748], [6.006508, 5.106756, 1.101273], [4.87786, 7.139129, 24.761847], [7.349572, 7.460849, 1.086845], [6.226844, 9.474417, 24.76883], [1.983605, 7.371644, 5.318079], [7.353962, 9.025371, 3.239659], [1.985174, 2.781264, 5.271858], [0.600669, 1.973114, 3.188842], [3.193536, 5.116557, 5.353459], [1.923401, 4.337615, 3.206022], [4.655249, 7.518259, 5.342818], [3.318182, 6.64787, 3.192786], [4.605226, 2.680216, 5.347173], [3.298709, 1.994331, 3.205803], [5.932193, 5.016354, 5.374282], [4.625584, 4.33138, 3.151402], [7.320408, 7.490778, 5.339002], [5.992277, 6.669519, 3.182067], [1.619181, 5.016405, 16.134412], [6.753457, 7.154032, 18.2261], [4.135462, 4.042194, 16.135495], [2.579168, 3.828236, 18.252722], [8.023743, 10.047429, 16.142446], [6.481748, 9.889115, 18.203413], [3.764109, 6.702932, 16.147904], [2.23512, 6.430481, 18.210333], [6.271424, 5.692645, 16.147337], [4.732343, 5.501319, 18.287483], [3.371881, 9.388793, 16.106313], [0.500482, 2.1143, 18.232927], [5.873582, 8.392444, 16.141257], [4.340134, 8.16247, 18.228923], [1.650736, 5.03209, 11.867546], [6.840161, 7.148685, 14.01878], [4.153709, 4.033104, 11.856421], [2.604198, 3.805346, 14.018714], [8.007917, 10.051643, 11.875419], [6.466367, 9.830624, 14.020691], [3.761426, 6.700955, 11.852971], [2.21731, 6.471822, 14.01309], [6.271051, 5.705373, 11.871316], [4.725248, 5.47835, 14.030128], [2.025852, 2.349027, 11.862628], [0.479127, 2.132586, 14.009645], [5.885865, 8.379112, 11.871128], [4.334144, 8.150227, 14.023947], [1.702753, 5.039376, 7.650276], [6.865123, 7.169226, 9.780306], [4.135404, 4.052338, 7.620348], [2.620544, 3.798327, 9.743216], [7.968033, 10.092447, 7.649989], [5.106809, 2.793244, 9.761982], [3.744675, 6.648056, 7.608187], [2.210032, 6.495106, 9.729864], [6.313794, 5.78165, 7.735434], [4.722113, 5.480446, 9.735938], [2.025828, 2.32857, 7.67953], [0.477557, 2.131764, 9.744541], [5.915919, 8.367397, 7.613054], [4.355346, 8.138292, 9.753367]]}}, {"cell": "Σ7(0001) twist boundary with one Mg", "site": "in place of one Ru, with the grains slid, 12 neighbours at 2.68–2.73 Å and the next at 3.76", "energy_from_the_grain_eV": -0.219, "k_mesh": [5, 5, 1], "energy_eV": -490847.6178945251, "stress_GPa": [[0.2153, 0.0282, -0.119], [0.0282, 0.1361, 0.2146], [-0.119, 0.2146, -1.2929]], "total_site_moment_bohr_magnetons": 0.0, "start_made_by": "relaxation in the learned potential PET-OMat", "start_angstrom": {"symbols": ["Ru", "Ru", "Ru", "Ru", "Ru", "Ru", "Ru", "Ru", "Ru", "Ru", "Ru", "Ru", "Ru", "Ru", "Ru", "Ru", "Ru", "Ru", "Ru", "Ru", "Ru", "Ru", "Ru", "Ru", "Ru", "Ru", "Ru", "Ru", "Ru", "Ru", "Ru", "Ru", "Ru", "Ru", "Ru", "Ru", "Ru", "Mg", "Ru", "Ru", "Ru", "Ru", "Ru", "Ru", "Ru", "Ru", "Ru", "Ru", "Ru", "Ru", "Ru", "Ru", "Ru", "Ru", "Ru", "Ru", "Ru", "Ru", "Ru", "Ru", "Ru", "Ru", "Ru", "Ru", "Ru", "Ru", "Ru", "Ru", "Ru", "Ru", "Ru", "Ru", "Ru", "Ru", "Ru", "Ru", "Ru", "Ru", "Ru", "Ru", "Ru", "Ru", "Ru", "Ru"], "cell": [[6.75925, 2.341473, 0.0], [1.35185, 7.024419, 0.0], [0.225308, 2.809767, 25.827049]], "positions": [[1.466135, 2.937071, 22.637268], [6.905797, 4.451588, 20.601321], [2.796612, 5.268559, 22.627747], [1.400733, 4.509669, 20.588051], [4.147168, 7.617961, 22.639403], [2.863718, 6.805409, 20.469507], [5.52397, 9.943558, 22.666805], [4.177763, 9.232041, 20.57854], [5.506041, 5.245473, 22.637934], [4.149243, 4.505276, 20.537116], [6.831568, 7.624754, 22.655214], [5.434791, 6.756135, 20.554551], [8.207898, 9.921407, 22.653275], [6.865338, 9.143726, 20.49603], [1.230974, 0.126271, 1.091847], [8.218878, 11.513653, 24.7584], [2.561456, 2.472332, 1.037342], [1.441059, 4.486837, 24.761802], [3.931119, 4.794543, 1.102522], [2.804533, 6.836552, 24.750311], [5.276444, 7.134197, 1.052561], [4.147117, 9.165955, 24.762759], [5.292698, 2.472472, 1.040664], [4.152286, 4.487379, 24.764468], [6.62712, 4.803425, 1.093793], [5.498964, 6.828629, 24.740806], [7.973346, 7.148364, 1.08439], [6.861369, 9.166371, 24.769357], [2.495948, 7.174277, 5.284431], [7.993446, 8.67817, 3.224353], [2.577753, 2.48918, 5.405242], [1.184533, 1.698523, 3.231521], [3.990229, 4.858625, 5.277387], [2.594948, 4.04959, 3.221755], [5.256603, 7.135811, 5.389177], [3.885318, 6.373489, 3.220802], [5.282103, 2.445625, 5.36285], [3.921291, 1.690558, 3.209865], [6.617191, 4.82826, 5.449353], [5.310208, 4.052517, 3.225379], [8.004306, 7.091839, 5.271646], [6.642786, 6.337709, 3.233871], [1.027838, 5.344182, 16.145611], [6.28737, 7.521052, 18.2588], [3.539248, 4.348572, 16.121315], [2.016279, 4.051093, 18.192656], [7.360636, 10.357877, 16.139964], [5.818559, 10.116833, 18.30588], [3.125658, 6.999951, 16.105088], [1.542426, 6.808941, 18.235616], [5.624994, 6.041402, 16.129085], [4.094866, 5.830783, 18.237652], [2.742172, 9.676171, 16.139322], [-0.195493, 2.481489, 18.172275], [5.254605, 8.684259, 16.148503], [3.684468, 8.440746, 18.210492], [1.009851, 5.340034, 11.869461], [6.221727, 7.462093, 14.020069], [3.516266, 4.326434, 11.857557], [1.97514, 4.106775, 14.021014], [7.377545, 10.348623, 11.87393], [5.83032, 10.129161, 14.029278], [3.135669, 7.005921, 11.862156], [1.582605, 6.78645, 14.013401], [5.639578, 6.00796, 11.873525], [4.098278, 5.783784, 14.006578], [1.396326, 2.658286, 11.871409], [-0.152258, 2.444815, 14.016848], [5.256633, 8.681352, 11.841914], [3.709819, 8.458646, 14.021172], [0.963417, 5.401054, 7.68101], [6.205632, 7.435757, 9.744809], [3.466906, 4.258024, 7.671058], [1.946086, 4.10289, 9.745151], [7.419019, 10.325002, 7.655007], [4.496688, 3.096632, 9.745884], [3.214596, 6.986362, 7.712828], [1.600218, 6.794834, 9.742017], [5.612393, 5.970273, 7.63809], [4.108249, 5.7527, 9.743072], [1.395727, 2.672486, 7.631256], [-0.146444, 2.433039, 9.780379], [5.267943, 8.684971, 7.543569], [3.708814, 8.469894, 9.745754]]}, "relaxed_by_dft_angstrom": {"symbols": ["Ru", "Ru", "Ru", "Ru", "Ru", "Ru", "Ru", "Ru", "Ru", "Ru", "Ru", "Ru", "Ru", "Ru", "Ru", "Ru", "Ru", "Ru", "Ru", "Ru", "Ru", "Ru", "Ru", "Ru", "Ru", "Ru", "Ru", "Ru", "Ru", "Ru", "Ru", "Ru", "Ru", "Ru", "Ru", "Ru", "Ru", "Mg", "Ru", "Ru", "Ru", "Ru", "Ru", "Ru", "Ru", "Ru", "Ru", "Ru", "Ru", "Ru", "Ru", "Ru", "Ru", "Ru", "Ru", "Ru", "Ru", "Ru", "Ru", "Ru", "Ru", "Ru", "Ru", "Ru", "Ru", "Ru", "Ru", "Ru", "Ru", "Ru", "Ru", "Ru", "Ru", "Ru", "Ru", "Ru", "Ru", "Ru", "Ru", "Ru", "Ru", "Ru", "Ru", "Ru"], "cell": [[6.75925, 2.341473, 0.0], [1.35185, 7.024419, 0.0], [0.225308, 2.809767, 25.827049]], "positions": [[1.462394, 2.924468, 22.642604], [6.89564, 4.441657, 20.583233], [2.805741, 5.26629, 22.635309], [1.433089, 4.509609, 20.569733], [4.160721, 7.608411, 22.634501], [2.85777, 6.805072, 20.504059], [5.52306, 9.942743, 22.677976], [4.177716, 9.194928, 20.563199], [5.508887, 5.243153, 22.638934], [4.154335, 4.495189, 20.552671], [6.844558, 7.606843, 22.649445], [5.451783, 6.761616, 20.540398], [8.212608, 9.926584, 22.660681], [6.858936, 9.137982, 20.515231], [1.228589, 0.119477, 1.092688], [8.226793, 11.500381, 24.768372], [2.565952, 2.462209, 1.036706], [1.437847, 4.482076, 24.756057], [3.933431, 4.792843, 1.099669], [2.805012, 6.832417, 24.755976], [5.281896, 7.122111, 1.041804], [4.154666, 9.154331, 24.765845], [5.291042, 2.462915, 1.032874], [4.152023, 4.479413, 24.782735], [6.633132, 4.797015, 1.105074], [5.506878, 6.824153, 24.752574], [7.982084, 7.135028, 1.104903], [6.86987, 9.15547, 24.755497], [2.506969, 7.165108, 5.287861], [7.989624, 8.670371, 3.224598], [2.582522, 2.472193, 5.395114], [1.194897, 1.686312, 3.232707], [3.981259, 4.842298, 5.287175], [2.599055, 4.037607, 3.22185], [5.264961, 7.144904, 5.395488], [3.89785, 6.368296, 3.22813], [5.278079, 2.44266, 5.391803], [3.92553, 1.675778, 3.205477], [6.627878, 4.801708, 5.391238], [5.303152, 4.0361, 3.232665], [7.997928, 7.074341, 5.288424], [6.637394, 6.328817, 3.229749], [1.016185, 5.344753, 16.144949], [6.258887, 7.534804, 18.245587], [3.52621, 4.353083, 16.120093], [2.008328, 4.086341, 18.200967], [7.363913, 10.36738, 16.142495], [5.824304, 10.114955, 18.267155], [3.123407, 7.005967, 16.106932], [1.532838, 6.797549, 18.235248], [5.626006, 6.036454, 16.12309], [4.09361, 5.821611, 18.259154], [2.737428, 9.687302, 16.138258], [-0.190714, 2.474371, 18.193782], [5.249516, 8.689666, 16.144953], [3.682264, 8.451431, 18.210225], [1.000239, 5.349332, 11.869137], [6.222455, 7.468719, 14.02179], [3.512599, 4.334385, 11.861555], [1.974837, 4.116615, 14.006541], [7.375834, 10.361525, 11.862151], [5.827952, 10.135206, 14.026921], [3.134667, 7.014618, 11.86067], [1.577731, 6.79647, 14.013923], [5.641868, 6.012336, 11.863155], [4.093323, 5.79191, 14.008628], [1.390218, 2.66514, 11.870015], [-0.159376, 2.45104, 14.018981], [5.254745, 8.68944, 11.852041], [3.708772, 8.463248, 14.017565], [0.964284, 5.395034, 7.667086], [6.2072, 7.455729, 9.74745], [3.484033, 4.276922, 7.664967], [1.954128, 4.119418, 9.736766], [7.404981, 10.354765, 7.647492], [4.487083, 3.102634, 9.743384], [3.198992, 7.01586, 7.666072], [1.593708, 6.803955, 9.738011], [5.61995, 5.989626, 7.643299], [4.100572, 5.772768, 9.742838], [1.390659, 2.688861, 7.650198], [-0.153369, 2.444552, 9.776831], [5.254526, 8.691261, 7.576512], [3.712825, 8.47347, 9.743973]]}}], "run_times": ["r²SCAN lattice constants in the DFT code (2 atoms): 54 s on 16 vCPUs (Intel Xeon).", "r²SCAN equation of state in the DFT code (2 atoms): 19 s on 16 vCPUs (AMD EPYC).", "vibrations with the learned potential PET-OMat (96 atoms): 56 s on 16 vCPUs (AMD EPYC).", "search for sites, and vibrations, with the learned potential PET-OMat, 4 runs (80 to 96 atoms): 91 to 194 s each on 16 vCPUs (AMD EPYC).", "r²SCAN relaxation, 13 runs (80 to 96 atoms): 39 to 809 s each on 16 vCPUs (AMD EPYC, Intel Xeon).", "search for the boundary's structure with the learned potential PET-OMat, 3 runs (80 to 88 atoms): 65 to 67 s each on 16 vCPUs (AMD EPYC)."]}